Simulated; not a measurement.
{"material": "Pd in Ni at 550 K", "family": "solutes at the grain boundaries of a chip's metals", "design": {"metal": "Ni", "solute": "Pd", "kelvin": 550}, "subject": "A solute's segregation to high-angle grain boundaries of a metal", "method": "The DFT code: r²SCAN with PAW at 420 eV and Gaussian smearing of 0.2 eV, extrapolated to none, with spin where the host is Ni, and a starting spin on solutes that may keep one. One solute lies in a cube of 108 atoms, or at one of three high-angle boundaries in a periodic bicrystal of 88 to 100. The learned potential PET-OMat (or PET-MAD, for O and F in Ni) picks up to four sites at each, and DFT relaxes them. The boundaries' widths, the harmonic vibrations and the thermal expansion come from such a potential. White and Coghlan's isotherm combines the sites. Each energy is corrected, from DFT's stress, for the strain that the cell would release if the grain could swell or the boundary widen. The boundary's stiffness is the potential's.", "check_against_measurements": {"summary": "Fourteen pairs, eleven in Cu or Ni and one each in Al, Pt and Nb, were compared with tracer diffusion, Auger spectra, microanalysis and boundary energies (among them Divinski and co-workers' on Ag, Bi, Ge and Ni in Cu), whose methods can differ by 0.3 eV, and by 0.9 for Fe in Cu. The change between two solutes, which was tested only in Cu and Ni, was 0.28 eV off, against 0.46 for predicting no change (in Cu alone, 0.27 against 0.34), with 17 of 18 large changes in the right direction, and our values were on average 0.2 eV too strong, and up to 0.5, or 0.7 for Co in Nb, a metal that isn't offered because one of our boundaries in it is unsound. The measured values were about 0.6 of ours, so the error grows with the strength, and none stronger than −1.1 eV was checked outside Fe. In Fe, which isn't offered, ten pairs did worse than predicting no change (0.55 against 0.35). Six more pairs, whose measurements are probably only bounds, came out 0.2 to 0.7 eV stronger than those, and nothing checks a solute in Ag, the deepest site or the added volume. The clean boundaries' energies, which the reports print, failed a check against hot metals (0.92 J/m² in Cu, against 0.63).", "properties": {"free energy of segregation to the boundaries": {"bar": "missed, with an error in a change of 0.28 eV on the fourteen pairs that we picked after seeing the measurements and before calculating, which is just at the bar and beats the 0.46 of predicting no change, and of 0.47 eV, with 12 of 18 large changes in the right direction, under the rules as first written, where predicting no change gives 0.39", "least_change_taken_as_resolved": "0.55 eV"}}, "failed": {"a clean boundary's energy": "an error in a change of 0.60 in the logarithm, against a bar of 0.30 and 0.50 for predicting no change"}}, "limits": "Three ordered boundaries stand for a polycrystal's. The sites fill independently, so solutes neither attract nor repel one another, beyond their own images 7 to 10 Å away. Whether the solute would dissolve or precipitate isn't tested. A site is set aside if the boundary rebuilds around it and stays so without the solute. In the small cell one grain can slide about 1 Å towards a solute. Such sites are kept, and their number is rough. A solute with no preference comes out near −0.05 eV, since the sites that are counted can make several monolayers. A solute with spin starts from one state in each cell, and no lower one is sought. In test cells of non-magnetic metals, of which only Cu's had a grain boundary, other starts lowered none by more than 0.13 eV, except Co in Au (0.7 eV).", "values": [{"property": "volume that one dissolved atom adds", "value": 5.121, "unit": "Å³"}, {"property": "free energy of segregation to the boundaries", "value": -0.398, "unit": "eV"}, {"property": "segregation energy at the deepest site that was calculated", "value": -0.669, "unit": "eV"}], "free_energy_of_segregation_eV_by_kelvin": {"400": -0.408, "500": -0.401, "600": -0.395, "700": -0.388, "800": -0.382, "900": -0.377}, "report": "Ni is fcc here, with a = 3.478 Å and a bulk modulus of 220 GPa, and is ferromagnetic, with 0.80 µB an atom.\nIn the grain, Pd (in place of one Ni, 12 neighbours at 2.51 Å and the next at 3.48, +0.3 µB) changes the volume by +5.12 Å³, or +49% of one Ni atom's. The learned potential PET-OMat relaxed that cell, and r²SCAN's forces on it were too small to ask for a further step.\nThe energy to move one Pd from the grain to each site, without vibrations, so that a negative one attracts it. The learned potential PET-OMat picked and first relaxed these sites, and r²SCAN in the DFT code relaxed them further wherever its forces asked for that. A site's number names a place in that clean boundary, and is the same for every solute in this metal. Its count can take in other sites that are nearly alike.\n  Σ5(210) tilt, clean 1.42 J/m² at 0 K:\n    -0.67 eV, counted as 7.4 sites/nm² (in place of one Ni, 0.0 Å from site 3, 12 neighbours at 2.58–2.64 Å and the next at 3.48, +0.2 µB)\n    -0.36 eV, counted as 14.8 sites/nm² (in place of one Ni, 0.2 Å from site 2, 11 neighbours at 2.46–2.67 Å and the next at 3.11, +0.2 µB)\n    -0.02 eV, counted as 14.8 sites/nm² (in place of one Ni, 0.0 Å from site 4, with like sites only 2.48 Å apart, 12 neighbours at 2.45–2.63 Å and the next at 3.35, +0.3 µB)\n  Σ9(221) tilt, clean 1.30 J/m² at 0 K:\n    -0.28 eV, counted as 11.0 sites/nm² (in place of one Ni, 0.1 Å from site 3, with like sites only 2.46 Å apart, 12 neighbours at 2.48–2.86 Å and the next at 3.28, +0.2 µB)\n    -0.23 eV, counted as 11.0 sites/nm² (in place of one Ni, 0.2 Å from site 2, with like sites only 2.46 Å apart, 11 neighbours at 2.36–2.80 Å and the next at 3.29, +0.3 µB)\n    -0.14 eV, counted as 11.0 sites/nm² (in place of one Ni, 0.1 Å from site 4, with like sites only 2.46 Å apart, 11 neighbours at 2.46–2.57 Å and the next at 3.36, +0.2 µB)\n  Σ5(100) twist, clean 1.24 J/m² at 0 K:\n    -0.54 eV, counted as 6.6 sites/nm² (in place of one Ni, 0.0 Å from site 2, 12 neighbours at 2.57–2.61 Å and the next at 3.43, +0.2 µB)\n    -0.04 eV, counted as 26.4 sites/nm² (in place of one Ni, 0.0 Å from site 3, with like sites only 2.43 Å apart, 12 neighbours at 2.47–2.59 Å and the next at 3.41, +0.3 µB)\n    +0.04 eV, counted as 6.6 sites/nm² (in place of one Ni, 0.0 Å from site 4, 12 neighbours at 2.50–2.53 Å and the next at 3.40, +0.3 µB)\nTo the three boundaries together, at 550 K and a quarter of a monolayer, the free energy of segregation is -0.40 eV. It would be -0.42 without the vibrations and thermal expansion, which are the learned potential's, on the structures that it relaxed.", "cells": [{"cell": "clean grain", "dft_version": "0.2.0", "k_mesh": [6, 6, 6], "energy_eV": -631290.782181443, "stress_GPa": [[-0.0694, 0.0, 0.0], [0.0, -0.0694, -0.0], [0.0, -0.0, -0.0694]], "total_site_moment_bohr_magnetons": 86.29, "start_made_by": "the ideal lattice", "start_angstrom": {"symbols": ["Ni", "Ni", "Ni", "Ni", "Ni", "Ni", "Ni", "Ni", "Ni", "Ni", "Ni", "Ni", "Ni", "Ni", "Ni", "Ni", "Ni", "Ni", "Ni", "Ni", "Ni", "Ni", "Ni", "Ni", "Ni", "Ni", "Ni", "Ni", "Ni", "Ni", "Ni", "Ni", "Ni", "Ni", "Ni", "Ni", "Ni", "Ni", "Ni", "Ni", "Ni", "Ni", "Ni", "Ni", "Ni", "Ni", "Ni", "Ni", "Ni", "Ni", "Ni", "Ni", "Ni", "Ni", "Ni", "Ni", "Ni", "Ni", "Ni", "Ni", "Ni", "Ni", "Ni", "Ni", "Ni", "Ni", "Ni", "Ni", "Ni", "Ni", "Ni", "Ni", "Ni", "Ni", "Ni", "Ni", "Ni", "Ni", "Ni", "Ni", "Ni", "Ni", "Ni", "Ni", "Ni", "Ni", "Ni", "Ni", "Ni", "Ni", "Ni", "Ni", "Ni", "Ni", "Ni", "Ni", "Ni", "Ni", "Ni", "Ni", "Ni", "Ni", "Ni", "Ni", "Ni", "Ni", "Ni", "Ni"], "cell": [[10.4352, 0.0, 0.0], [0.0, 10.4352, 0.0], [0.0, 0.0, 10.4352]], "positions": [[0.0, 0.0, 0.0], [0.0, 1.7392, 1.7392], [1.7392, 0.0, 1.7392], [1.7392, 1.7392, 0.0], [0.0, 0.0, 3.4784], [0.0, 1.7392, 5.2176], [1.7392, 0.0, 5.2176], [1.7392, 1.7392, 3.4784], [0.0, 0.0, 6.9568], [0.0, 1.7392, 8.696], [1.7392, 0.0, 8.696], [1.7392, 1.7392, 6.9568], [0.0, 3.4784, 0.0], [0.0, 5.2176, 1.7392], [1.7392, 3.4784, 1.7392], [1.7392, 5.2176, 0.0], [0.0, 3.4784, 3.4784], [0.0, 5.2176, 5.2176], [1.7392, 3.4784, 5.2176], [1.7392, 5.2176, 3.4784], [0.0, 3.4784, 6.9568], [0.0, 5.2176, 8.696], [1.7392, 3.4784, 8.696], [1.7392, 5.2176, 6.9568], [0.0, 6.9568, 0.0], [0.0, 8.696, 1.7392], [1.7392, 6.9568, 1.7392], [1.7392, 8.696, 0.0], [0.0, 6.9568, 3.4784], [0.0, 8.696, 5.2176], [1.7392, 6.9568, 5.2176], [1.7392, 8.696, 3.4784], [0.0, 6.9568, 6.9568], [0.0, 8.696, 8.696], [1.7392, 6.9568, 8.696], [1.7392, 8.696, 6.9568], [3.4784, 0.0, 0.0], [3.4784, 1.7392, 1.7392], [5.2176, 0.0, 1.7392], [5.2176, 1.7392, 0.0], [3.4784, 0.0, 3.4784], [3.4784, 1.7392, 5.2176], [5.2176, 0.0, 5.2176], [5.2176, 1.7392, 3.4784], [3.4784, 0.0, 6.9568], [3.4784, 1.7392, 8.696], [5.2176, 0.0, 8.696], [5.2176, 1.7392, 6.9568], [3.4784, 3.4784, 0.0], [3.4784, 5.2176, 1.7392], [5.2176, 3.4784, 1.7392], [5.2176, 5.2176, 0.0], [3.4784, 3.4784, 3.4784], [3.4784, 5.2176, 5.2176], [5.2176, 3.4784, 5.2176], [5.2176, 5.2176, 3.4784], [3.4784, 3.4784, 6.9568], [3.4784, 5.2176, 8.696], [5.2176, 3.4784, 8.696], [5.2176, 5.2176, 6.9568], [3.4784, 6.9568, 0.0], [3.4784, 8.696, 1.7392], [5.2176, 6.9568, 1.7392], [5.2176, 8.696, 0.0], [3.4784, 6.9568, 3.4784], [3.4784, 8.696, 5.2176], [5.2176, 6.9568, 5.2176], [5.2176, 8.696, 3.4784], [3.4784, 6.9568, 6.9568], [3.4784, 8.696, 8.696], [5.2176, 6.9568, 8.696], [5.2176, 8.696, 6.9568], [6.9568, 0.0, 0.0], [6.9568, 1.7392, 1.7392], [8.696, 0.0, 1.7392], [8.696, 1.7392, 0.0], [6.9568, 0.0, 3.4784], [6.9568, 1.7392, 5.2176], [8.696, 0.0, 5.2176], [8.696, 1.7392, 3.4784], [6.9568, 0.0, 6.9568], [6.9568, 1.7392, 8.696], [8.696, 0.0, 8.696], [8.696, 1.7392, 6.9568], [6.9568, 3.4784, 0.0], [6.9568, 5.2176, 1.7392], [8.696, 3.4784, 1.7392], [8.696, 5.2176, 0.0], [6.9568, 3.4784, 3.4784], [6.9568, 5.2176, 5.2176], [8.696, 3.4784, 5.2176], [8.696, 5.2176, 3.4784], [6.9568, 3.4784, 6.9568], [6.9568, 5.2176, 8.696], [8.696, 3.4784, 8.696], [8.696, 5.2176, 6.9568], [6.9568, 6.9568, 0.0], [6.9568, 8.696, 1.7392], [8.696, 6.9568, 1.7392], [8.696, 8.696, 0.0], [6.9568, 6.9568, 3.4784], [6.9568, 8.696, 5.2176], [8.696, 6.9568, 5.2176], [8.696, 8.696, 3.4784], [6.9568, 6.9568, 6.9568], [6.9568, 8.696, 8.696], [8.696, 6.9568, 8.696], [8.696, 8.696, 6.9568]]}, "relaxed_by_dft_angstrom": {"symbols": ["Ni", "Ni", "Ni", "Ni", "Ni", "Ni", "Ni", "Ni", "Ni", "Ni", "Ni", "Ni", "Ni", "Ni", "Ni", "Ni", "Ni", "Ni", "Ni", "Ni", "Ni", "Ni", "Ni", "Ni", "Ni", "Ni", "Ni", "Ni", "Ni", "Ni", "Ni", "Ni", "Ni", "Ni", "Ni", "Ni", "Ni", "Ni", "Ni", "Ni", "Ni", "Ni", "Ni", "Ni", "Ni", "Ni", "Ni", "Ni", "Ni", "Ni", "Ni", "Ni", "Ni", "Ni", "Ni", "Ni", "Ni", "Ni", "Ni", "Ni", "Ni", "Ni", "Ni", "Ni", "Ni", "Ni", "Ni", "Ni", "Ni", "Ni", "Ni", "Ni", "Ni", "Ni", "Ni", "Ni", "Ni", "Ni", "Ni", "Ni", "Ni", "Ni", "Ni", "Ni", "Ni", "Ni", "Ni", "Ni", "Ni", "Ni", "Ni", "Ni", "Ni", "Ni", "Ni", "Ni", "Ni", "Ni", "Ni", "Ni", "Ni", "Ni", "Ni", "Ni", "Ni", "Ni", "Ni", "Ni"], "cell": [[10.4352, 0.0, 0.0], [0.0, 10.4352, 0.0], [0.0, 0.0, 10.4352]], "positions": [[-0.0, -0.0, -0.0], [-0.0, 1.7392, 1.7392], [1.7392, -0.0, 1.7392], [1.7392, 1.7392, -0.0], [-0.0, -0.0, 3.4784], [-0.0, 1.7392, 5.2176], [1.7392, -0.0, 5.2176], [1.7392, 1.7392, 3.4784], [-0.0, -0.0, 6.9568], [-0.0, 1.7392, 8.696], [1.7392, -0.0, 8.696], [1.7392, 1.7392, 6.9568], [-0.0, 3.4784, -0.0], [-0.0, 5.2176, 1.7392], [1.7392, 3.4784, 1.7392], [1.7392, 5.2176, -0.0], [-0.0, 3.4784, 3.4784], [-0.0, 5.2176, 5.2176], [1.7392, 3.4784, 5.2176], [1.7392, 5.2176, 3.4784], [-0.0, 3.4784, 6.9568], [-0.0, 5.2176, 8.696], [1.7392, 3.4784, 8.696], [1.7392, 5.2176, 6.9568], [-0.0, 6.9568, -0.0], [-0.0, 8.696, 1.7392], [1.7392, 6.9568, 1.7392], [1.7392, 8.696, -0.0], [-0.0, 6.9568, 3.4784], [-0.0, 8.696, 5.2176], [1.7392, 6.9568, 5.2176], [1.7392, 8.696, 3.4784], [-0.0, 6.9568, 6.9568], [-0.0, 8.696, 8.696], [1.7392, 6.9568, 8.696], [1.7392, 8.696, 6.9568], [3.4784, -0.0, -0.0], [3.4784, 1.7392, 1.7392], [5.2176, -0.0, 1.7392], [5.2176, 1.7392, -0.0], [3.4784, -0.0, 3.4784], [3.4784, 1.7392, 5.2176], [5.2176, -0.0, 5.2176], [5.2176, 1.7392, 3.4784], [3.4784, -0.0, 6.9568], [3.4784, 1.7392, 8.696], [5.2176, -0.0, 8.696], [5.2176, 1.7392, 6.9568], [3.4784, 3.4784, -0.0], [3.4784, 5.2176, 1.7392], [5.2176, 3.4784, 1.7392], [5.2176, 5.2176, -0.0], [3.4784, 3.4784, 3.4784], [3.4784, 5.2176, 5.2176], [5.2176, 3.4784, 5.2176], [5.2176, 5.2176, 3.4784], [3.4784, 3.4784, 6.9568], [3.4784, 5.2176, 8.696], [5.2176, 3.4784, 8.696], [5.2176, 5.2176, 6.9568], [3.4784, 6.9568, -0.0], [3.4784, 8.696, 1.7392], [5.2176, 6.9568, 1.7392], [5.2176, 8.696, -0.0], [3.4784, 6.9568, 3.4784], [3.4784, 8.696, 5.2176], [5.2176, 6.9568, 5.2176], [5.2176, 8.696, 3.4784], [3.4784, 6.9568, 6.9568], [3.4784, 8.696, 8.696], [5.2176, 6.9568, 8.696], [5.2176, 8.696, 6.9568], [6.9568, -0.0, -0.0], [6.9568, 1.7392, 1.7392], [8.696, -0.0, 1.7392], [8.696, 1.7392, -0.0], [6.9568, -0.0, 3.4784], [6.9568, 1.7392, 5.2176], [8.696, -0.0, 5.2176], [8.696, 1.7392, 3.4784], [6.9568, -0.0, 6.9568], [6.9568, 1.7392, 8.696], [8.696, -0.0, 8.696], [8.696, 1.7392, 6.9568], [6.9568, 3.4784, -0.0], [6.9568, 5.2176, 1.7392], [8.696, 3.4784, 1.7392], [8.696, 5.2176, -0.0], [6.9568, 3.4784, 3.4784], [6.9568, 5.2176, 5.2176], [8.696, 3.4784, 5.2176], [8.696, 5.2176, 3.4784], [6.9568, 3.4784, 6.9568], [6.9568, 5.2176, 8.696], [8.696, 3.4784, 8.696], [8.696, 5.2176, 6.9568], [6.9568, 6.9568, -0.0], [6.9568, 8.696, 1.7392], [8.696, 6.9568, 1.7392], [8.696, 8.696, -0.0], [6.9568, 6.9568, 3.4784], [6.9568, 8.696, 5.2176], [8.696, 6.9568, 5.2176], [8.696, 8.696, 3.4784], [6.9568, 6.9568, 6.9568], [6.9568, 8.696, 8.696], [8.696, 6.9568, 8.696], [8.696, 8.696, 6.9568]]}}, {"cell": "grain with one Pd", "site": "in place of one Ni, 12 neighbours at 2.51 Å and the next at 3.48, +0.3 µB", "energy_from_the_grain_eV": 0.0, "dft_version": "0.2.0", "k_mesh": [6, 6, 6], "energy_eV": -632430.9337172994, "stress_GPa": [[-1.0617, -0.0, 0.0], [-0.0, -1.0617, -0.0], [0.0, -0.0, -1.0617]], "total_site_moment_bohr_magnetons": 85.83, "start_made_by": "relaxation in the learned potential PET-OMat", "start_angstrom": {"symbols": ["Pd", "Ni", "Ni", "Ni", "Ni", "Ni", "Ni", "Ni", "Ni", "Ni", "Ni", "Ni", "Ni", "Ni", "Ni", "Ni", "Ni", "Ni", "Ni", "Ni", "Ni", "Ni", "Ni", "Ni", "Ni", "Ni", "Ni", "Ni", "Ni", "Ni", "Ni", "Ni", "Ni", "Ni", "Ni", "Ni", "Ni", "Ni", "Ni", "Ni", "Ni", "Ni", "Ni", "Ni", "Ni", "Ni", "Ni", "Ni", "Ni", "Ni", "Ni", "Ni", "Ni", "Ni", "Ni", "Ni", "Ni", "Ni", "Ni", "Ni", "Ni", "Ni", "Ni", "Ni", "Ni", "Ni", "Ni", "Ni", "Ni", "Ni", "Ni", "Ni", "Ni", "Ni", "Ni", "Ni", "Ni", "Ni", "Ni", "Ni", "Ni", "Ni", "Ni", "Ni", "Ni", "Ni", "Ni", "Ni", "Ni", "Ni", "Ni", "Ni", "Ni", "Ni", "Ni", "Ni", "Ni", "Ni", "Ni", "Ni", "Ni", "Ni", "Ni", "Ni", "Ni", "Ni", "Ni", "Ni"], "cell": [[10.4352, 0.0, 0.0], [0.0, 10.4352, 0.0], [0.0, 0.0, 10.4352]], "positions": [[0.001142, 0.002503, 0.005775], [0.001142, 1.777317, 1.780589], [1.775956, 0.002503, 1.780589], [1.775956, 1.777317, 0.005775], [0.001142, 0.002503, 3.484967], [0.001142, 1.742734, 5.223375], [1.741373, 0.002503, 5.223375], [1.745684, 1.747045, 3.492461], [0.001142, 0.002503, 6.961783], [0.001142, 1.777317, 8.666161], [1.775956, 0.002503, 8.666161], [1.745684, 1.747045, 6.95429], [0.001142, 3.481695, 0.005775], [0.001142, 5.220103, 1.746006], [1.745684, 3.489189, 1.750317], [1.741373, 5.220103, 0.005775], [0.001142, 3.48991, 3.493182], [0.001142, 5.220103, 5.223375], [1.742777, 3.483719, 5.223375], [1.742777, 5.220103, 3.486991], [0.001142, 3.48991, 6.953568], [0.001142, 5.220103, 8.700744], [1.745684, 3.489189, 8.696433], [1.742777, 5.220103, 6.95976], [0.001142, 6.958512, 0.005775], [0.001142, 8.662889, 1.780589], [1.745684, 6.951018, 1.750317], [1.775956, 8.662889, 0.005775], [0.001142, 6.950296, 3.493182], [0.001142, 8.697472, 5.223375], [1.742777, 6.956488, 5.223375], [1.745684, 8.693161, 3.492461], [0.001142, 6.950296, 6.953568], [0.001142, 8.662889, 8.666161], [1.745684, 6.951018, 8.696433], [1.745684, 8.693161, 6.95429], [3.480333, 0.002503, 0.005775], [3.487827, 1.747045, 1.750317], [5.218742, 0.002503, 1.746006], [5.218742, 1.742734, 0.005775], [3.488549, 0.002503, 3.493182], [3.482357, 1.744138, 5.223375], [5.218742, 0.002503, 5.223375], [5.218742, 1.744138, 3.486991], [3.488549, 0.002503, 6.953568], [3.487827, 1.747045, 8.696433], [5.218742, 0.002503, 8.700744], [5.218742, 1.744138, 6.95976], [3.488549, 3.48991, 0.005775], [3.482357, 5.220103, 1.74741], [5.218742, 3.483719, 1.74741], [5.218742, 5.220103, 0.005775], [3.482407, 3.483769, 3.487041], [3.481284, 5.220103, 5.223375], [5.218742, 3.482645, 5.223375], [5.218742, 5.220103, 3.485917], [3.482407, 3.483769, 6.95971], [3.482357, 5.220103, 8.69934], [5.218742, 3.483719, 8.69934], [5.218742, 5.220103, 6.960833], [3.488549, 6.950296, 0.005775], [3.487827, 8.693161, 1.750317], [5.218742, 6.956488, 1.74741], [5.218742, 8.697472, 0.005775], [3.482407, 6.956438, 3.487041], [3.482357, 8.696068, 5.223375], [5.218742, 6.957561, 5.223375], [5.218742, 8.696068, 3.486991], [3.482407, 6.956438, 6.95971], [3.487827, 8.693161, 8.696433], [5.218742, 6.956488, 8.69934], [5.218742, 8.696068, 6.95976], [6.95715, 0.002503, 0.005775], [6.949656, 1.747045, 1.750317], [8.661528, 0.002503, 1.780589], [8.661528, 1.777317, 0.005775], [6.948934, 0.002503, 3.493182], [6.955126, 1.744138, 5.223375], [8.696111, 0.002503, 5.223375], [8.691799, 1.747045, 3.492461], [6.948934, 0.002503, 6.953568], [6.949656, 1.747045, 8.696433], [8.661528, 0.002503, 8.666161], [8.691799, 1.747045, 6.95429], [6.948934, 3.48991, 0.005775], [6.955126, 5.220103, 1.74741], [8.691799, 3.489189, 1.750317], [8.696111, 5.220103, 0.005775], [6.955076, 3.483769, 3.487041], [6.956199, 5.220103, 5.223375], [8.694706, 3.483719, 5.223375], [8.694706, 5.220103, 3.486991], [6.955076, 3.483769, 6.95971], [6.955126, 5.220103, 8.69934], [8.691799, 3.489189, 8.696433], [8.694706, 5.220103, 6.95976], [6.948934, 6.950296, 0.005775], [6.949656, 8.693161, 1.750317], [8.691799, 6.951018, 1.750317], [8.661528, 8.662889, 0.005775], [6.955076, 6.956438, 3.487041], [6.955126, 8.696068, 5.223375], [8.694706, 6.956488, 5.223375], [8.691799, 8.693161, 3.492461], [6.955076, 6.956438, 6.95971], [6.949656, 8.693161, 8.696433], [8.691799, 6.951018, 8.696433], [8.691799, 8.693161, 6.95429]]}, "relaxed_by_dft_angstrom": {"symbols": ["Pd", "Ni", "Ni", "Ni", "Ni", "Ni", "Ni", "Ni", "Ni", "Ni", "Ni", "Ni", "Ni", "Ni", "Ni", "Ni", "Ni", "Ni", "Ni", "Ni", "Ni", "Ni", "Ni", "Ni", "Ni", "Ni", "Ni", "Ni", "Ni", "Ni", "Ni", "Ni", "Ni", "Ni", "Ni", "Ni", "Ni", "Ni", "Ni", "Ni", "Ni", "Ni", "Ni", "Ni", "Ni", "Ni", "Ni", "Ni", "Ni", "Ni", "Ni", "Ni", "Ni", "Ni", "Ni", "Ni", "Ni", "Ni", "Ni", "Ni", "Ni", "Ni", "Ni", "Ni", "Ni", "Ni", "Ni", "Ni", "Ni", "Ni", "Ni", "Ni", "Ni", "Ni", "Ni", "Ni", "Ni", "Ni", "Ni", "Ni", "Ni", "Ni", "Ni", "Ni", "Ni", "Ni", "Ni", "Ni", "Ni", "Ni", "Ni", "Ni", "Ni", "Ni", "Ni", "Ni", "Ni", "Ni", "Ni", "Ni", "Ni", "Ni", "Ni", "Ni", "Ni", "Ni", "Ni", "Ni"], "cell": [[10.4352, 0.0, 0.0], [0.0, 10.4352, 0.0], [0.0, 0.0, 10.4352]], "positions": [[0.001142, 0.002503, 0.005775], [0.001142, 1.777317, 1.780589], [1.775956, 0.002503, 1.780589], [1.775956, 1.777317, 0.005775], [0.001142, 0.002503, 3.484967], [0.001142, 1.742734, 5.223375], [1.741373, 0.002503, 5.223375], [1.745684, 1.747045, 3.492461], [0.001142, 0.002503, 6.961783], [0.001142, 1.777317, 8.666161], [1.775956, 0.002503, 8.666161], [1.745684, 1.747045, 6.95429], [0.001142, 3.481695, 0.005775], [0.001142, 5.220103, 1.746006], [1.745684, 3.489189, 1.750317], [1.741373, 5.220103, 0.005775], [0.001142, 3.48991, 3.493182], [0.001142, 5.220103, 5.223375], [1.742777, 3.483719, 5.223375], [1.742777, 5.220103, 3.486991], [0.001142, 3.48991, 6.953568], [0.001142, 5.220103, 8.700744], [1.745684, 3.489189, 8.696433], [1.742777, 5.220103, 6.95976], [0.001142, 6.958511, 0.005775], [0.001142, 8.662889, 1.780589], [1.745684, 6.951018, 1.750317], [1.775956, 8.662889, 0.005775], [0.001142, 6.950296, 3.493182], [0.001142, 8.697472, 5.223375], [1.742777, 6.956488, 5.223375], [1.745684, 8.693161, 3.492461], [0.001142, 6.950296, 6.953568], [0.001142, 8.662889, 8.666161], [1.745684, 6.951018, 8.696433], [1.745684, 8.693161, 6.95429], [3.480333, 0.002503, 0.005775], [3.487827, 1.747045, 1.750317], [5.218742, 0.002503, 1.746006], [5.218742, 1.742734, 0.005775], [3.488549, 0.002503, 3.493182], [3.482357, 1.744138, 5.223375], [5.218742, 0.002503, 5.223375], [5.218742, 1.744138, 3.486991], [3.488549, 0.002503, 6.953568], [3.487827, 1.747045, 8.696433], [5.218742, 0.002503, 8.700744], [5.218742, 1.744138, 6.95976], [3.488549, 3.48991, 0.005775], [3.482357, 5.220103, 1.74741], [5.218742, 3.483719, 1.74741], [5.218742, 5.220103, 0.005775], [3.482407, 3.483769, 3.487041], [3.481284, 5.220103, 5.223375], [5.218742, 3.482645, 5.223375], [5.218742, 5.220103, 3.485917], [3.482407, 3.483769, 6.95971], [3.482357, 5.220103, 8.69934], [5.218742, 3.483719, 8.69934], [5.218742, 5.220103, 6.960833], [3.488549, 6.950296, 0.005775], [3.487827, 8.693161, 1.750317], [5.218742, 6.956488, 1.74741], [5.218742, 8.697472, 0.005775], [3.482407, 6.956438, 3.487041], [3.482357, 8.696068, 5.223375], [5.218742, 6.957561, 5.223375], [5.218742, 8.696068, 3.486991], [3.482407, 6.956438, 6.95971], [3.487827, 8.693161, 8.696433], [5.218742, 6.956488, 8.69934], [5.218742, 8.696068, 6.95976], [6.95715, 0.002503, 0.005775], [6.949656, 1.747045, 1.750317], [8.661528, 0.002503, 1.780589], [8.661528, 1.777317, 0.005775], [6.948935, 0.002503, 3.493182], [6.955126, 1.744138, 5.223375], [8.696111, 0.002503, 5.223375], [8.6918, 1.747045, 3.492461], [6.948935, 0.002503, 6.953568], [6.949656, 1.747045, 8.696433], [8.661528, 0.002503, 8.666161], [8.6918, 1.747045, 6.95429], [6.948935, 3.48991, 0.005775], [6.955126, 5.220103, 1.74741], [8.6918, 3.489189, 1.750317], [8.696111, 5.220103, 0.005775], [6.955076, 3.483769, 3.487041], [6.9562, 5.220103, 5.223375], [8.694707, 3.483719, 5.223375], [8.694707, 5.220103, 3.486991], [6.955076, 3.483769, 6.95971], [6.955126, 5.220103, 8.69934], [8.6918, 3.489189, 8.696433], [8.694707, 5.220103, 6.95976], [6.948935, 6.950296, 0.005775], [6.949656, 8.693161, 1.750317], [8.6918, 6.951018, 1.750317], [8.661528, 8.662889, 0.005775], [6.955076, 6.956438, 3.487041], [6.955126, 8.696068, 5.223375], [8.694707, 6.956488, 5.223375], [8.6918, 8.693161, 3.492461], [6.955076, 6.956438, 6.95971], [6.949656, 8.693161, 8.696433], [8.6918, 6.951018, 8.696433], [8.6918, 8.693161, 6.95429]]}}, {"cell": "clean Σ5(210) tilt boundary", "dft_version": "0.2.0", "k_mesh": [5, 4, 2], "energy_eV": -514375.4687607335, "stress_GPa": [[2.1371, 0.0001, -0.1348], [0.0001, 3.2277, -0.0637], [-0.1348, -0.0637, -0.5934]], "total_site_moment_bohr_magnetons": 72.12, "start_made_by": "relaxation in the learned potential PET-OMat", "start_angstrom": {"symbols": ["Ni", "Ni", "Ni", "Ni", "Ni", "Ni", "Ni", "Ni", "Ni", "Ni", "Ni", "Ni", "Ni", "Ni", "Ni", "Ni", "Ni", "Ni", "Ni", "Ni", "Ni", "Ni", "Ni", "Ni", "Ni", "Ni", "Ni", "Ni", "Ni", "Ni", "Ni", "Ni", "Ni", "Ni", "Ni", "Ni", "Ni", "Ni", "Ni", "Ni", "Ni", "Ni", "Ni", "Ni", "Ni", "Ni", "Ni", "Ni", "Ni", "Ni", "Ni", "Ni", "Ni", "Ni", "Ni", "Ni", "Ni", "Ni", "Ni", "Ni", "Ni", "Ni", "Ni", "Ni", "Ni", "Ni", "Ni", "Ni", "Ni", "Ni", "Ni", "Ni", "Ni", "Ni", "Ni", "Ni", "Ni", "Ni", "Ni", "Ni", "Ni", "Ni", "Ni", "Ni", "Ni", "Ni", "Ni", "Ni"], "cell": [[6.9568, 0.0, 0.0], [0.0, 7.777939, -0.0], [-0.028987, 1.490772, 17.769768]], "positions": [[1.725689, 1.976491, 14.00694], [3.465594, 3.524766, 14.529342], [1.725414, 5.067471, 15.390601], [1.724205, 2.766764, 16.230009], [3.46329, 4.294978, 16.908952], [6.940482, 1.99427, 17.748361], [1.750888, 2.046204, 0.839851], [3.490792, 3.594479, 1.362253], [3.485547, 1.214253, 2.464736], [1.741833, 2.018969, 4.109696], [1.741341, 7.460923, 3.548519], [6.948535, 8.245686, 12.904457], [1.735941, 1.999016, 11.820674], [3.474649, 3.552001, 11.259497], [3.475516, 1.204352, 10.425096], [1.737266, 2.798121, 9.601908], [1.737673, 8.230225, 8.861344], [3.477462, 2.002513, 8.084547], [1.73902, 3.568457, 7.284646], [1.739609, 1.229714, 6.507849], [3.479215, 2.772849, 5.767285], [3.480165, 0.477648, 4.944097], [3.464889, 5.86546, 14.00694], [5.204794, 7.413736, 14.529342], [3.464614, 8.956441, 15.390601], [3.463405, 6.655733, 16.230009], [5.20249, 8.183947, 16.908952], [1.722882, 5.88324, 17.748361], [3.490088, 5.935173, 0.839851], [5.229992, 7.483448, 1.362253], [5.224747, 5.103223, 2.464736], [3.481033, 5.907939, 4.109696], [3.480541, 3.571954, 3.548519], [1.730935, 4.356716, 12.904457], [3.475141, 5.887986, 11.820674], [5.213849, 7.44097, 11.259497], [5.214716, 5.093322, 10.425096], [3.476466, 6.68709, 9.601908], [3.476873, 4.341256, 8.861344], [5.216662, 5.891482, 8.084547], [3.47822, 7.457426, 7.284646], [3.478809, 5.118683, 6.507849], [5.218415, 6.661819, 5.767285], [5.219365, 4.366617, 4.944097], [5.204089, 1.976491, 14.00694], [6.943994, 3.524766, 14.529342], [5.203814, 5.067471, 15.390601], [5.202605, 2.766764, 16.230009], [6.94169, 4.294978, 16.908952], [3.462082, 1.99427, 17.748361], [5.229288, 2.046204, 0.839851], [6.969192, 3.594479, 1.362253], [6.963947, 1.214253, 2.464736], [5.220233, 2.018969, 4.109696], [5.219741, 7.460923, 3.548519], [3.470135, 8.245686, 12.904457], [5.214341, 1.999016, 11.820674], [6.953049, 3.552001, 11.259497], [6.953916, 1.204352, 10.425096], [5.215666, 2.798121, 9.601908], [5.216073, 8.230225, 8.861344], [6.955862, 2.002513, 8.084547], [5.21742, 3.568457, 7.284646], [5.218009, 1.229714, 6.507849], [6.957615, 2.772849, 5.767285], [6.958565, 0.477648, 4.944097], [6.943289, 5.86546, 14.00694], [1.726394, 7.413736, 14.529342], [6.943014, 8.956441, 15.390601], [6.941805, 6.655733, 16.230009], [1.72409, 8.183947, 16.908952], [5.201282, 5.88324, 17.748361], [6.968488, 5.935173, 0.839851], [1.751592, 7.483448, 1.362253], [1.746347, 5.103223, 2.464736], [6.959433, 5.907939, 4.109696], [6.958941, 3.571954, 3.548519], [5.209335, 4.356716, 12.904457], [6.953541, 5.887986, 11.820674], [1.735449, 7.44097, 11.259497], [1.736316, 5.093322, 10.425096], [6.954866, 6.68709, 9.601908], [6.955273, 4.341256, 8.861344], [1.738262, 5.891482, 8.084547], [6.95662, 7.457426, 7.284646], [6.957209, 5.118683, 6.507849], [1.740015, 6.661819, 5.767285], [1.740965, 4.366617, 4.944097]]}, "relaxed_by_dft_angstrom": {"symbols": ["Ni", "Ni", "Ni", "Ni", "Ni", "Ni", "Ni", "Ni", "Ni", "Ni", "Ni", "Ni", "Ni", "Ni", "Ni", "Ni", "Ni", "Ni", "Ni", "Ni", "Ni", "Ni", "Ni", "Ni", "Ni", "Ni", "Ni", "Ni", "Ni", "Ni", "Ni", "Ni", "Ni", "Ni", "Ni", "Ni", "Ni", "Ni", "Ni", "Ni", "Ni", "Ni", "Ni", "Ni", "Ni", "Ni", "Ni", "Ni", "Ni", "Ni", "Ni", "Ni", "Ni", "Ni", "Ni", "Ni", "Ni", "Ni", "Ni", "Ni", "Ni", "Ni", "Ni", "Ni", "Ni", "Ni", "Ni", "Ni", "Ni", "Ni", "Ni", "Ni", "Ni", "Ni", "Ni", "Ni", "Ni", "Ni", "Ni", "Ni", "Ni", "Ni", "Ni", "Ni", "Ni", "Ni", "Ni", "Ni"], "cell": [[6.9568, 0.0, 0.0], [0.0, 7.777939, 0.0], [-0.028987, 1.490772, 17.769768]], "positions": [[1.725985, 1.972552, 14.000252], [3.465675, 3.532944, 14.53777], [1.725301, 5.07047, 15.395501], [1.724402, 2.764962, 16.223142], [3.463093, 4.296779, 16.915819], [6.940594, 1.991271, 17.74346], [1.750807, 2.038026, 0.831423], [3.490496, 3.598417, 1.368941], [3.485881, 1.221099, 2.466996], [1.742325, 2.009432, 4.12137], [1.741879, 7.462393, 3.549347], [6.948201, 8.238841, 12.902197], [1.735403, 1.997546, 11.819846], [3.474157, 3.561537, 11.247823], [3.475233, 1.210341, 10.416541], [1.736974, 2.797215, 9.600503], [1.737571, 8.229402, 8.856808], [3.477402, 2.004237, 8.085435], [1.739079, 3.566733, 7.283758], [1.739711, 1.230537, 6.512385], [3.479508, 2.773755, 5.76869], [3.480449, 0.471659, 4.952652], [3.465185, 5.861522, 14.000252], [5.204875, 7.421913, 14.53777], [3.464501, 8.95944, 15.395501], [3.463602, 6.653932, 16.223142], [5.202293, 8.185749, 16.915819], [1.722994, 5.880241, 17.74346], [3.490007, 5.926995, 0.831423], [5.229696, 7.487387, 1.368941], [5.225081, 5.110068, 2.466996], [3.481525, 5.898402, 4.12137], [3.481079, 3.573424, 3.549347], [1.730601, 4.349871, 12.902197], [3.474603, 5.886515, 11.819846], [5.213357, 7.450507, 11.247823], [5.214433, 5.09931, 10.416541], [3.476174, 6.686184, 9.600503], [3.476771, 4.340433, 8.856808], [5.216602, 5.893207, 8.085435], [3.478279, 7.455702, 7.283758], [3.478911, 5.119506, 6.512385], [5.218708, 6.662724, 5.76869], [5.219649, 4.360629, 4.952652], [5.204385, 1.972552, 14.000252], [6.944075, 3.532944, 14.53777], [5.203701, 5.07047, 15.395501], [5.202802, 2.764962, 16.223142], [6.941493, 4.296779, 16.915819], [3.462194, 1.991271, 17.74346], [5.229207, 2.038026, 0.831423], [6.968896, 3.598417, 1.368941], [6.964281, 1.221099, 2.466996], [5.220725, 2.009432, 4.12137], [5.220279, 7.462393, 3.549347], [3.469801, 8.238841, 12.902197], [5.213803, 1.997546, 11.819846], [6.952557, 3.561537, 11.247823], [6.953633, 1.210341, 10.416541], [5.215374, 2.797215, 9.600503], [5.215971, 8.229402, 8.856808], [6.955802, 2.004237, 8.085435], [5.217479, 3.566733, 7.283758], [5.218111, 1.230537, 6.512385], [6.957908, 2.773755, 5.76869], [6.958849, 0.471659, 4.952652], [6.943585, 5.861522, 14.000252], [1.726475, 7.421913, 14.53777], [6.942901, 8.95944, 15.395501], [6.942002, 6.653932, 16.223142], [1.723893, 8.185749, 16.915819], [5.201394, 5.880241, 17.74346], [6.968407, 5.926995, 0.831423], [1.751296, 7.487387, 1.368941], [1.746681, 5.110068, 2.466996], [6.959925, 5.898402, 4.12137], [6.959479, 3.573424, 3.549347], [5.209001, 4.349871, 12.902197], [6.953003, 5.886515, 11.819846], [1.734957, 7.450507, 11.247823], [1.736033, 5.09931, 10.416541], [6.954574, 6.686184, 9.600503], [6.955171, 4.340433, 8.856808], [1.738202, 5.893207, 8.085435], [6.956679, 7.455702, 7.283758], [6.957311, 5.119506, 6.512385], [1.740308, 6.662724, 5.76869], [1.741249, 4.360629, 4.952652]]}}, {"cell": "Σ5(210) tilt boundary with one Pd", "site": "in place of one Ni, 0.0 Å from site 3, 12 neighbours at 2.58–2.64 Å and the next at 3.48, +0.2 µB", "energy_from_the_grain_eV": -0.669, "dft_version": "0.2.0", "k_mesh": [5, 4, 2], "energy_eV": -515516.2920280405, "stress_GPa": [[1.3243, -0.0, -0.1376], [-0.0, 2.4602, -0.0558], [-0.1376, -0.0558, -1.6852]], "total_site_moment_bohr_magnetons": 71.61, "start_made_by": "relaxation in the learned potential PET-OMat", "start_angstrom": {"symbols": ["Ni", "Ni", "Ni", "Ni", "Ni", "Ni", "Ni", "Ni", "Ni", "Ni", "Ni", "Ni", "Ni", "Ni", "Ni", "Ni", "Ni", "Ni", "Ni", "Ni", "Ni", "Ni", "Ni", "Ni", "Ni", "Ni", "Ni", "Ni", "Ni", "Ni", "Ni", "Ni", "Ni", "Ni", "Ni", "Ni", "Ni", "Ni", "Ni", "Ni", "Ni", "Ni", "Ni", "Ni", "Ni", "Ni", "Ni", "Ni", "Ni", "Ni", "Ni", "Ni", "Ni", "Ni", "Ni", "Pd", "Ni", "Ni", "Ni", "Ni", "Ni", "Ni", "Ni", "Ni", "Ni", "Ni", "Ni", "Ni", "Ni", "Ni", "Ni", "Ni", "Ni", "Ni", "Ni", "Ni", "Ni", "Ni", "Ni", "Ni", "Ni", "Ni", "Ni", "Ni", "Ni", "Ni", "Ni", "Ni"], "cell": [[6.9568, 0.0, 0.0], [0.0, 7.777939, 0.0], [-0.028987, 1.490772, 17.769768]], "positions": [[1.691496, 1.994194, 14.017397], [3.466335, 3.528369, 14.548895], [1.725969, 5.073369, 15.412428], [1.724247, 2.775814, 16.246916], [3.46407, 4.306987, 16.928913], [6.941458, 2.006194, 17.769475], [1.750873, 2.052757, 0.852514], [3.49068, 3.610191, 1.377962], [3.48527, 1.227549, 2.480057], [1.741494, 2.011707, 4.122178], [1.741066, 7.46192, 3.560154], [6.948324, 8.22132, 12.909551], [1.697307, 2.008609, 11.814465], [3.473979, 3.544474, 11.25062], [3.475216, 1.223777, 10.384289], [1.735884, 2.79423, 9.589974], [1.737702, 8.227766, 8.837941], [3.477048, 2.004426, 8.072708], [1.739551, 3.565575, 7.278476], [1.739422, 1.23023, 6.505481], [3.479026, 2.773877, 5.765675], [3.479673, 0.472325, 4.955228], [3.465627, 5.845795, 14.014983], [5.233777, 7.422546, 14.608694], [3.465134, 8.98649, 15.441532], [3.464559, 6.664069, 16.238491], [5.202389, 8.196915, 16.947721], [1.72589, 5.890309, 17.758281], [3.490726, 5.939004, 0.850682], [5.228986, 7.503344, 1.386546], [5.22407, 5.114262, 2.476554], [3.481035, 5.899586, 4.125267], [3.479923, 3.575406, 3.553675], [1.723492, 4.345066, 12.908491], [3.47399, 5.854391, 11.81363], [5.239858, 7.440737, 11.193234], [5.214091, 5.089902, 10.410407], [3.475721, 6.682855, 9.596907], [3.476363, 4.336263, 8.854323], [5.213676, 5.888213, 8.081845], [3.477768, 7.452063, 7.279604], [3.478506, 5.116806, 6.51023], [5.217929, 6.660284, 5.771568], [5.219129, 4.361533, 4.953204], [5.24018, 1.994774, 14.017902], [6.944806, 3.553007, 14.569475], [5.204427, 5.073154, 15.412237], [5.204878, 2.775756, 16.247285], [6.942284, 4.306122, 16.936791], [3.463032, 2.00856, 17.768843], [5.230134, 2.052763, 0.85302], [6.969518, 3.614378, 1.37886], [6.964762, 1.226176, 2.479626], [5.220306, 2.01176, 4.121619], [5.218841, 7.462371, 3.560279], [3.469511, 8.236977, 12.908848], [5.249969, 2.00803, 11.814817], [6.952134, 3.570386, 11.228816], [6.953337, 1.210515, 10.389666], [5.215547, 2.794372, 9.590187], [5.215102, 8.227664, 8.838069], [6.955344, 2.003734, 8.072782], [5.215994, 3.56565, 7.278587], [5.217438, 1.230152, 6.505291], [6.957377, 2.774121, 5.766753], [6.95835, 0.472367, 4.954755], [6.943914, 5.866462, 14.008063], [1.698753, 7.422382, 14.607722], [6.943638, 8.973218, 15.435786], [6.942793, 6.657049, 16.249115], [1.725417, 8.19677, 16.94737], [5.200167, 5.889941, 17.758374], [6.968711, 5.940727, 0.85298], [1.752896, 7.503106, 1.386171], [1.747461, 5.114878, 2.476947], [6.959195, 5.899814, 4.124055], [6.958439, 3.575072, 3.554135], [5.216359, 4.344165, 12.908392], [6.952509, 5.880722, 11.821273], [1.707844, 7.440288, 11.192433], [1.735883, 5.089366, 10.410553], [6.953957, 6.674814, 9.585822], [6.954836, 4.336163, 8.846394], [1.739991, 5.888055, 8.081793], [6.956125, 7.452915, 7.27807], [6.956714, 5.118087, 6.509887], [1.740064, 6.660295, 5.771608], [1.740568, 4.361785, 4.953234]]}, "relaxed_by_dft_angstrom": {"symbols": ["Ni", "Ni", "Ni", "Ni", "Ni", "Ni", "Ni", "Ni", "Ni", "Ni", "Ni", "Ni", "Ni", "Ni", "Ni", "Ni", "Ni", "Ni", "Ni", "Ni", "Ni", "Ni", "Ni", "Ni", "Ni", "Ni", "Ni", "Ni", "Ni", "Ni", "Ni", "Ni", "Ni", "Ni", "Ni", "Ni", "Ni", "Ni", "Ni", "Ni", "Ni", "Ni", "Ni", "Ni", "Ni", "Ni", "Ni", "Ni", "Ni", "Ni", "Ni", "Ni", "Ni", "Ni", "Ni", "Pd", "Ni", "Ni", "Ni", "Ni", "Ni", "Ni", "Ni", "Ni", "Ni", "Ni", "Ni", "Ni", "Ni", "Ni", "Ni", "Ni", "Ni", "Ni", "Ni", "Ni", "Ni", "Ni", "Ni", "Ni", "Ni", "Ni", "Ni", "Ni", "Ni", "Ni", "Ni", "Ni"], "cell": [[6.9568, 0.0, 0.0], [0.0, 7.777939, 0.0], [-0.028987, 1.490772, 17.769768]], "positions": [[1.691496, 1.994194, 14.017397], [3.466335, 3.528369, 14.548895], [1.725969, 5.073369, 15.412428], [1.724247, 2.775814, 16.246916], [3.46407, 4.306987, 16.928913], [6.941458, 2.006194, 17.769475], [1.750873, 2.052757, 0.852514], [3.49068, 3.610191, 1.377962], [3.48527, 1.227549, 2.480057], [1.741494, 2.011707, 4.122178], [1.741066, 7.46192, 3.560154], [6.948324, 8.22132, 12.909551], [1.697307, 2.008609, 11.814465], [3.473979, 3.544474, 11.25062], [3.475216, 1.223777, 10.384289], [1.735884, 2.79423, 9.589974], [1.737702, 8.227766, 8.837941], [3.477048, 2.004426, 8.072708], [1.739551, 3.565575, 7.278476], [1.739422, 1.23023, 6.505481], [3.479026, 2.773877, 5.765675], [3.479673, 0.472325, 4.955228], [3.465627, 5.845795, 14.014983], [5.233777, 7.422546, 14.608694], [3.465134, 8.98649, 15.441532], [3.464559, 6.664069, 16.238491], [5.202389, 8.196915, 16.947721], [1.72589, 5.890309, 17.758281], [3.490726, 5.939004, 0.850682], [5.228986, 7.503344, 1.386546], [5.22407, 5.114262, 2.476554], [3.481035, 5.899586, 4.125267], [3.479923, 3.575406, 3.553675], [1.723492, 4.345066, 12.908491], [3.47399, 5.854391, 11.81363], [5.239858, 7.440737, 11.193234], [5.214091, 5.089902, 10.410407], [3.475721, 6.682855, 9.596907], [3.476363, 4.336263, 8.854323], [5.213676, 5.888213, 8.081845], [3.477768, 7.452063, 7.279604], [3.478506, 5.116806, 6.51023], [5.217929, 6.660284, 5.771568], [5.219129, 4.361533, 4.953204], [5.24018, 1.994774, 14.017902], [6.944806, 3.553007, 14.569475], [5.204427, 5.073154, 15.412237], [5.204878, 2.775756, 16.247285], [6.942284, 4.306122, 16.936791], [3.463032, 2.00856, 17.768843], [5.230134, 2.052763, 0.85302], [6.969518, 3.614378, 1.37886], [6.964762, 1.226176, 2.479626], [5.220306, 2.01176, 4.121619], [5.218841, 7.462371, 3.560279], [3.469511, 8.236977, 12.908848], [5.249969, 2.00803, 11.814817], [6.952134, 3.570386, 11.228816], [6.953337, 1.210515, 10.389666], [5.215547, 2.794372, 9.590187], [5.215102, 8.227664, 8.838069], [6.955344, 2.003734, 8.072782], [5.215994, 3.56565, 7.278587], [5.217438, 1.230152, 6.505291], [6.957377, 2.774121, 5.766753], [6.95835, 0.472367, 4.954755], [6.943914, 5.866462, 14.008063], [1.698753, 7.422382, 14.607722], [6.943638, 8.973218, 15.435786], [6.942793, 6.657049, 16.249115], [1.725417, 8.19677, 16.94737], [5.200167, 5.889941, 17.758374], [6.968711, 5.940727, 0.85298], [1.752896, 7.503106, 1.386171], [1.747461, 5.114878, 2.476947], [6.959195, 5.899814, 4.124055], [6.958439, 3.575072, 3.554135], [5.216359, 4.344165, 12.908392], [6.952509, 5.880722, 11.821273], [1.707844, 7.440288, 11.192433], [1.735883, 5.089366, 10.410553], [6.953957, 6.674814, 9.585822], [6.954836, 4.336163, 8.846394], [1.739991, 5.888055, 8.081793], [6.956125, 7.452915, 7.27807], [6.956714, 5.118087, 6.509887], [1.740064, 6.660295, 5.771608], [1.740568, 4.361785, 4.953234]]}}, {"cell": "Σ5(210) tilt boundary with one Pd", "site": "in place of one Ni, 0.2 Å from site 2, 11 neighbours at 2.46–2.67 Å and the next at 3.11, +0.2 µB", "energy_from_the_grain_eV": -0.36, "dft_version": "0.2.0", "k_mesh": [5, 4, 2], "energy_eV": -515515.99311850086, "stress_GPa": [[1.1445, 0.0013, -0.1374], [0.0013, 2.0961, 0.2537], [-0.1374, 0.2537, -1.1128]], "total_site_moment_bohr_magnetons": 71.58, "start_made_by": "relaxation in the learned potential PET-OMat", "start_angstrom": {"symbols": ["Ni", "Pd", "Ni", "Ni", "Ni", "Ni", "Ni", "Ni", "Ni", "Ni", "Ni", "Ni", "Ni", "Ni", "Ni", "Ni", "Ni", "Ni", "Ni", "Ni", "Ni", "Ni", "Ni", "Ni", "Ni", "Ni", "Ni", "Ni", "Ni", "Ni", "Ni", "Ni", "Ni", "Ni", "Ni", "Ni", "Ni", "Ni", "Ni", "Ni", "Ni", "Ni", "Ni", "Ni", "Ni", "Ni", "Ni", "Ni", "Ni", "Ni", "Ni", "Ni", "Ni", "Ni", "Ni", "Ni", "Ni", "Ni", "Ni", "Ni", "Ni", "Ni", "Ni", "Ni", "Ni", "Ni", "Ni", "Ni", "Ni", "Ni", "Ni", "Ni", "Ni", "Ni", "Ni", "Ni", "Ni", "Ni", "Ni", "Ni", "Ni", "Ni", "Ni", "Ni", "Ni", "Ni", "Ni", "Ni"], "cell": [[6.9568, 0.0, 0.0], [0.0, 7.777939, 0.0], [-0.028987, 1.490772, 17.769768]], "positions": [[1.632326, 1.832471, 14.018806], [3.467465, 3.440517, 14.341545], [1.721915, 5.027942, 15.410699], [1.716815, 2.696826, 16.227883], [3.46392, 4.23109, 16.915946], [6.94112, 1.936985, 17.77194], [1.752005, 1.98284, 0.829274], [3.490992, 3.532412, 1.381604], [3.485738, 1.209228, 2.477072], [1.743027, 2.040378, 4.122661], [1.740486, 7.495047, 3.564754], [6.947753, 8.184755, 12.900266], [1.733774, 2.071301, 11.850125], [3.474183, 3.622192, 11.262819], [3.475146, 1.271365, 10.43211], [1.741004, 2.84394, 9.608829], [1.738382, 8.27986, 8.862131], [3.47715, 2.048638, 8.091785], [1.740082, 3.608159, 7.289074], [1.738921, 1.271078, 6.517739], [3.479392, 2.809399, 5.77528], [3.480264, 0.5059, 4.960955], [3.463871, 5.890737, 13.996963], [5.220074, 7.351012, 14.572323], [3.464654, 8.86897, 15.404391], [3.463878, 6.584965, 16.251688], [5.192685, 8.1209, 16.946654], [1.725242, 5.819405, 17.765263], [3.489987, 5.870516, 0.855979], [5.225787, 7.43637, 1.389339], [5.226757, 5.0956, 2.481709], [3.481147, 5.929398, 4.119638], [3.480696, 3.605854, 3.560481], [1.654761, 4.439156, 12.846957], [3.474891, 5.941647, 11.817651], [5.20345, 7.510686, 11.242041], [5.213072, 5.157238, 10.403193], [3.475685, 6.741042, 9.597987], [3.476477, 4.387622, 8.859552], [5.215555, 5.940635, 8.084097], [3.477851, 7.499824, 7.28666], [3.478533, 5.159501, 6.514961], [5.218441, 6.699138, 5.774053], [5.219118, 4.394068, 4.960781], [5.298735, 1.829547, 14.019362], [6.943465, 3.490132, 14.53596], [5.207655, 5.029155, 15.410353], [5.211436, 2.696599, 16.227474], [6.941629, 4.234396, 16.925503], [3.46274, 1.934965, 17.750408], [5.228454, 1.982643, 0.828846], [6.968918, 3.540091, 1.384575], [6.963784, 1.212136, 2.478993], [5.219505, 2.040241, 4.12284], [5.220544, 7.494713, 3.564718], [3.469536, 8.256071, 12.920996], [5.215144, 2.071155, 11.850162], [6.952374, 3.613091, 11.20951], [6.953682, 1.260928, 10.431675], [5.210759, 2.843741, 9.608726], [5.214719, 8.279672, 8.861872], [6.955515, 2.049367, 8.095784], [5.215944, 3.608415, 7.289203], [5.218294, 1.270848, 6.517975], [6.95729, 2.809553, 5.777678], [6.958554, 0.506997, 4.960894], [6.944695, 5.821971, 14.01251], [1.711021, 7.352814, 14.573005], [6.943385, 8.87832, 15.47009], [6.942688, 6.583346, 16.253679], [1.734382, 8.121021, 16.947038], [5.200123, 5.819809, 17.76515], [6.96867, 5.875074, 0.847221], [1.755666, 7.436468, 1.389493], [1.74422, 5.094639, 2.481643], [6.959689, 5.928573, 4.121453], [6.959013, 3.602967, 3.563686], [5.284615, 4.439191, 12.846077], [6.951971, 5.953689, 11.808608], [1.744216, 7.510444, 11.243205], [1.737432, 5.157304, 10.404001], [6.954452, 6.741151, 9.59662], [6.955084, 4.389134, 8.849358], [1.738758, 5.940511, 8.084165], [6.956558, 7.500218, 7.286958], [6.957152, 5.159643, 6.514009], [1.739857, 6.699158, 5.77393], [1.74143, 4.393868, 4.960791]]}, "relaxed_by_dft_angstrom": {"symbols": ["Ni", "Pd", "Ni", "Ni", "Ni", "Ni", "Ni", "Ni", "Ni", "Ni", "Ni", "Ni", "Ni", "Ni", "Ni", "Ni", "Ni", "Ni", "Ni", "Ni", "Ni", "Ni", "Ni", "Ni", "Ni", "Ni", "Ni", "Ni", "Ni", "Ni", "Ni", "Ni", "Ni", "Ni", "Ni", "Ni", "Ni", "Ni", "Ni", "Ni", "Ni", "Ni", "Ni", "Ni", "Ni", "Ni", "Ni", "Ni", "Ni", "Ni", "Ni", "Ni", "Ni", "Ni", "Ni", "Ni", "Ni", "Ni", "Ni", "Ni", "Ni", "Ni", "Ni", "Ni", "Ni", "Ni", "Ni", "Ni", "Ni", "Ni", "Ni", "Ni", "Ni", "Ni", "Ni", "Ni", "Ni", "Ni", "Ni", "Ni", "Ni", "Ni", "Ni", "Ni", "Ni", "Ni", "Ni", "Ni"], "cell": [[6.9568, 0.0, 0.0], [0.0, 7.777939, 0.0], [-0.028987, 1.490772, 17.769768]], "positions": [[1.64133, 1.843137, 14.015627], [3.466249, 3.453053, 14.366948], [1.716586, 5.036787, 15.414884], [1.713162, 2.697636, 16.233852], [3.463242, 4.234743, 16.918657], [6.940709, 1.940345, 17.770421], [1.75151, 1.988473, 0.833003], [3.490718, 3.537789, 1.380187], [3.485646, 1.210752, 2.475887], [1.742276, 2.038769, 4.121847], [1.741954, 7.493431, 3.563826], [6.947309, 8.184688, 12.902613], [1.735604, 2.059726, 11.845504], [3.474195, 3.609244, 11.260924], [3.474842, 1.263914, 10.430652], [1.740748, 2.842107, 9.607593], [1.738214, 8.277976, 8.862249], [3.477146, 2.047292, 8.091352], [1.739747, 3.607796, 7.28937], [1.739217, 1.270757, 6.517921], [3.479268, 2.810422, 5.775938], [3.480293, 0.506656, 4.960314], [3.465445, 5.901666, 13.996], [5.224414, 7.360276, 14.566943], [3.464703, 8.867161, 15.403252], [3.463676, 6.58872, 16.25461], [5.19381, 8.123406, 16.944703], [1.723189, 5.825456, 17.767524], [3.490062, 5.877054, 0.855587], [5.225466, 7.438779, 1.388089], [5.224871, 5.094611, 2.480993], [3.481407, 5.927248, 4.119473], [3.48106, 3.602622, 3.560358], [1.660753, 4.436435, 12.843468], [3.474498, 5.934271, 11.815428], [5.205787, 7.499767, 11.239427], [5.213648, 5.150079, 10.406526], [3.475842, 6.73686, 9.596934], [3.476406, 4.386691, 8.861877], [5.216462, 5.938614, 8.08463], [3.47809, 7.498427, 7.286269], [3.478722, 5.159081, 6.516008], [5.218651, 6.699972, 5.773604], [5.218714, 4.394383, 4.960053], [5.289912, 1.843303, 14.015465], [6.944325, 3.491789, 14.534341], [5.212873, 5.036929, 15.41471], [5.214382, 2.697535, 16.233994], [6.941606, 4.239072, 16.927051], [3.462342, 1.938127, 17.750953], [5.228736, 1.988521, 0.833061], [6.969159, 3.542757, 1.386476], [6.964006, 1.209917, 2.477008], [5.220464, 2.038805, 4.121878], [5.220102, 7.493487, 3.563854], [3.470019, 8.241385, 12.916305], [5.21394, 2.058925, 11.844537], [6.952557, 3.603376, 11.216004], [6.953797, 1.25737, 10.431171], [5.211159, 2.842041, 9.607353], [5.214888, 8.278079, 8.862206], [6.955628, 2.047891, 8.093933], [5.216347, 3.607778, 7.289359], [5.218219, 1.2708, 6.517899], [6.957724, 2.809788, 5.777549], [6.958718, 0.506656, 4.959785], [6.943921, 5.82204, 14.013441], [1.706866, 7.360044, 14.567048], [6.943046, 8.887606, 15.459944], [6.942045, 6.589856, 16.252971], [1.732623, 8.123405, 16.944652], [5.201459, 5.825407, 17.767464], [6.968395, 5.879925, 0.85145], [1.755891, 7.438739, 1.388057], [1.746307, 5.094854, 2.48103], [6.959737, 5.927884, 4.118815], [6.959468, 3.602898, 3.564857], [5.279261, 4.433818, 12.842641], [6.952005, 5.945015, 11.807742], [1.741799, 7.499888, 11.240266], [1.73622, 5.150281, 10.406892], [6.954362, 6.738866, 9.597057], [6.955, 4.386885, 8.852111], [1.737879, 5.938625, 8.084637], [6.956449, 7.499225, 7.286709], [6.957087, 5.159334, 6.51419], [1.739966, 6.699955, 5.77363], [1.74189, 4.394421, 4.96004]]}}, {"cell": "Σ5(210) tilt boundary with one Pd", "site": "in place of one Ni, 0.0 Å from site 4, with like sites only 2.48 Å apart, 12 neighbours at 2.45–2.63 Å and the next at 3.35, +0.3 µB", "energy_from_the_grain_eV": -0.021, "dft_version": "0.2.0", "k_mesh": [5, 4, 2], "energy_eV": -515515.64595743, "stress_GPa": [[0.9471, -0.0007, -0.1307], [-0.0007, 2.1986, -0.0892], [-0.1307, -0.0892, -1.5953]], "total_site_moment_bohr_magnetons": 71.58, "start_made_by": "relaxation in the learned potential PET-OMat", "start_angstrom": {"symbols": ["Ni", "Ni", "Pd", "Ni", "Ni", "Ni", "Ni", "Ni", "Ni", "Ni", "Ni", "Ni", "Ni", "Ni", "Ni", "Ni", "Ni", "Ni", "Ni", "Ni", "Ni", "Ni", "Ni", "Ni", "Ni", "Ni", "Ni", "Ni", "Ni", "Ni", "Ni", "Ni", "Ni", "Ni", "Ni", "Ni", "Ni", "Ni", "Ni", "Ni", "Ni", "Ni", "Ni", "Ni", "Ni", "Ni", "Ni", "Ni", "Ni", "Ni", "Ni", "Ni", "Ni", "Ni", "Ni", "Ni", "Ni", "Ni", "Ni", "Ni", "Ni", "Ni", "Ni", "Ni", "Ni", "Ni", "Ni", "Ni", "Ni", "Ni", "Ni", "Ni", "Ni", "Ni", "Ni", "Ni", "Ni", "Ni", "Ni", "Ni", "Ni", "Ni", "Ni", "Ni", "Ni", "Ni", "Ni", "Ni"], "cell": [[6.9568, 0.0, 0.0], [0.0, 7.777939, 0.0], [-0.028987, 1.490772, 17.769768]], "positions": [[1.725047, 2.028419, 14.004976], [3.517243, 3.539231, 14.508132], [1.724729, 5.081967, 15.372953], [1.724252, 2.738665, 16.264235], [3.496468, 4.286583, 16.961236], [6.936782, 1.991039, 17.765173], [1.750406, 2.045376, 0.856772], [3.492613, 3.604141, 1.393473], [3.482734, 1.220861, 2.485084], [1.741829, 2.008185, 4.132719], [1.741475, 7.460534, 3.557812], [6.942033, 8.257199, 12.896563], [1.735861, 1.983615, 11.819861], [3.474281, 3.548909, 11.234306], [3.476295, 1.199694, 10.414737], [1.737119, 2.785706, 9.599663], [1.737684, 8.221801, 8.85778], [3.477679, 1.996055, 8.088429], [1.739013, 3.560294, 7.288674], [1.739642, 1.226038, 6.518521], [3.4792, 2.769061, 5.778687], [3.478637, 0.470428, 4.961365], [3.548347, 5.928605, 13.964765], [5.204429, 7.474574, 14.581072], [3.456427, 8.98159, 15.40483], [3.492067, 6.68388, 16.246712], [5.202183, 8.208735, 16.945075], [1.72287, 5.902022, 17.794418], [3.492422, 5.935262, 0.861067], [5.229243, 7.494105, 1.393775], [5.224726, 5.111541, 2.490044], [3.481147, 5.898114, 4.132294], [3.479737, 3.571991, 3.567671], [1.73205, 4.344052, 12.853318], [3.466336, 5.868897, 11.795985], [5.214041, 7.438794, 11.250432], [5.214989, 5.091679, 10.404019], [3.476296, 6.680681, 9.59449], [3.477829, 4.332456, 8.852025], [5.216853, 5.887613, 8.084226], [3.478214, 7.450933, 7.28595], [3.478742, 5.115396, 6.516452], [5.218561, 6.659119, 5.776694], [5.219302, 4.358626, 4.963542], [5.204458, 1.972134, 13.992946], [6.892264, 3.539436, 14.508773], [5.203309, 5.085395, 15.420915], [5.203034, 2.764475, 16.226822], [6.908022, 4.286683, 16.961595], [3.466314, 1.991348, 17.765133], [5.229264, 2.039197, 0.860507], [6.966009, 3.604439, 1.393765], [6.96685, 1.220093, 2.485123], [5.220447, 2.008765, 4.131072], [5.21932, 7.462627, 3.567276], [3.47649, 8.256159, 12.896525], [5.213515, 1.991833, 11.812629], [6.953295, 3.548686, 11.234842], [6.953481, 1.199806, 10.414947], [5.215452, 2.788164, 9.597521], [5.216266, 8.221711, 8.857984], [6.95563, 1.996113, 8.088581], [5.217487, 3.560472, 7.286682], [5.218048, 1.225594, 6.517192], [6.957924, 2.768946, 5.778777], [6.96027, 0.470291, 4.961133], [6.858741, 5.929552, 13.964655], [1.726992, 7.475518, 14.50056], [6.950792, 8.98104, 15.405168], [6.913657, 6.683592, 16.246987], [1.724149, 8.18012, 16.925218], [5.201418, 5.894179, 17.775037], [6.965563, 5.935524, 0.861332], [1.751143, 7.492202, 1.378792], [1.746402, 5.112014, 2.489598], [6.959633, 5.898385, 4.132119], [6.959238, 3.572213, 3.568005], [5.209002, 4.352974, 12.870696], [6.961752, 5.868525, 11.796907], [1.735184, 7.443099, 11.249738], [1.736434, 5.09013, 10.397062], [6.95483, 6.680582, 9.594839], [6.954529, 4.332367, 8.852121], [1.738232, 5.887956, 8.082121], [6.956846, 7.451018, 7.285978], [6.957366, 5.115427, 6.516238], [1.740257, 6.660408, 5.773588], [1.741073, 4.358701, 4.964359]]}, "relaxed_by_dft_angstrom": {"symbols": ["Ni", "Ni", "Pd", "Ni", "Ni", "Ni", "Ni", "Ni", "Ni", "Ni", "Ni", "Ni", "Ni", "Ni", "Ni", "Ni", "Ni", "Ni", "Ni", "Ni", "Ni", "Ni", "Ni", "Ni", "Ni", "Ni", "Ni", "Ni", "Ni", "Ni", "Ni", "Ni", "Ni", "Ni", "Ni", "Ni", "Ni", "Ni", "Ni", "Ni", "Ni", "Ni", "Ni", "Ni", "Ni", "Ni", "Ni", "Ni", "Ni", "Ni", "Ni", "Ni", "Ni", "Ni", "Ni", "Ni", "Ni", "Ni", "Ni", "Ni", "Ni", "Ni", "Ni", "Ni", "Ni", "Ni", "Ni", "Ni", "Ni", "Ni", "Ni", "Ni", "Ni", "Ni", "Ni", "Ni", "Ni", "Ni", "Ni", "Ni", "Ni", "Ni", "Ni", "Ni", "Ni", "Ni", "Ni", "Ni"], "cell": [[6.9568, 0.0, 0.0], [0.0, 7.777939, 0.0], [-0.028987, 1.490772, 17.769768]], "positions": [[1.725829, 2.020514, 14.00365], [3.518475, 3.533049, 14.506142], [1.724787, 5.079596, 15.372968], [1.723795, 2.734762, 16.263659], [3.495889, 4.288227, 16.959629], [6.937278, 1.993787, 17.76594], [1.750522, 2.046288, 0.857077], [3.492723, 3.604521, 1.392512], [3.482355, 1.219175, 2.484913], [1.74229, 2.008977, 4.131033], [1.741823, 7.460952, 3.559528], [6.943872, 8.256038, 12.897165], [1.735559, 1.985414, 11.81908], [3.47391, 3.549921, 11.236096], [3.476206, 1.200198, 10.415302], [1.737073, 2.786161, 9.598643], [1.737654, 8.222808, 8.858057], [3.477477, 1.996591, 8.08769], [1.739145, 3.560764, 7.287928], [1.739737, 1.225886, 6.517116], [3.479652, 2.76956, 5.777962], [3.479551, 0.471202, 4.960357], [3.54795, 5.92382, 13.967186], [5.204087, 7.465975, 14.573503], [3.458619, 8.979754, 15.405422], [3.493983, 6.687392, 16.248805], [5.201998, 8.209795, 16.943182], [1.722502, 5.905774, 17.798615], [3.493542, 5.937381, 0.862773], [5.229381, 7.49619, 1.391535], [5.224846, 5.111711, 2.489182], [3.481138, 5.898987, 4.130682], [3.480517, 3.571691, 3.566846], [1.732543, 4.343419, 12.849851], [3.46807, 5.872284, 11.799459], [5.213719, 7.441079, 11.248363], [5.214844, 5.091005, 10.407037], [3.475512, 6.679891, 9.595017], [3.477625, 4.332903, 8.852746], [5.216733, 5.887649, 8.085075], [3.478246, 7.451077, 7.285805], [3.478818, 5.115241, 6.515671], [5.21871, 6.659164, 5.776254], [5.219584, 4.359535, 4.96224], [5.204187, 1.969816, 13.994269], [6.890876, 3.532707, 14.506487], [5.203436, 5.084252, 15.421268], [5.202616, 2.767776, 16.22819], [6.908066, 4.28839, 16.959812], [3.464912, 1.993826, 17.765939], [5.228971, 2.041669, 0.858859], [6.966041, 3.604577, 1.392637], [6.967491, 1.219348, 2.484911], [5.220641, 2.009447, 4.129445], [5.220254, 7.461806, 3.565999], [3.474513, 8.255298, 12.897048], [5.213882, 1.993216, 11.813052], [6.953309, 3.54997, 11.236574], [6.952962, 1.200318, 10.415305], [5.215556, 2.78795, 9.596894], [5.21612, 8.221532, 8.857382], [6.955906, 1.996582, 8.087643], [5.217523, 3.56101, 7.28673], [5.21814, 1.22576, 6.516578], [6.957741, 2.769568, 5.777988], [6.959679, 0.471223, 4.960372], [6.859536, 5.924905, 13.967129], [1.726729, 7.476107, 14.50642], [6.948318, 8.979233, 15.405197], [6.91093, 6.687203, 16.249124], [1.723664, 8.183816, 16.925707], [5.201032, 5.894692, 17.775113], [6.964226, 5.937398, 0.862967], [1.750968, 7.492509, 1.380743], [1.746502, 5.110919, 2.486462], [6.960221, 5.898957, 4.130699], [6.959867, 3.571694, 3.566941], [5.208805, 4.350089, 12.872874], [6.960359, 5.872024, 11.800253], [1.735095, 7.44259, 11.250746], [1.736196, 5.089117, 10.401426], [6.955631, 6.679807, 9.595298], [6.954624, 4.332848, 8.852772], [1.738304, 5.888151, 8.082766], [6.956819, 7.451031, 7.285874], [6.957472, 5.115234, 6.515684], [1.740309, 6.660308, 5.773691], [1.741214, 4.359577, 4.962901]]}}, {"cell": "clean Σ9(221) tilt boundary", "dft_version": "0.2.0", "k_mesh": [5, 5, 2], "energy_eV": -561138.5082560682, "stress_GPa": [[1.4584, -0.0, 0.0], [-0.0, -0.1694, -0.0], [0.0, -0.0, -0.5328]], "total_site_moment_bohr_magnetons": 76.3, "start_made_by": "relaxation in the learned potential PET-OMat", "start_angstrom": {"symbols": ["Ni", "Ni", "Ni", "Ni", "Ni", "Ni", "Ni", "Ni", "Ni", "Ni", "Ni", "Ni", "Ni", "Ni", "Ni", "Ni", "Ni", "Ni", "Ni", "Ni", "Ni", "Ni", "Ni", "Ni", "Ni", "Ni", "Ni", "Ni", "Ni", "Ni", "Ni", "Ni", "Ni", "Ni", "Ni", "Ni", "Ni", "Ni", "Ni", "Ni", "Ni", "Ni", "Ni", "Ni", "Ni", "Ni", "Ni", "Ni", "Ni", "Ni", "Ni", "Ni", "Ni", "Ni", "Ni", "Ni", "Ni", "Ni", "Ni", "Ni", "Ni", "Ni", "Ni", "Ni", "Ni", "Ni", "Ni", "Ni", "Ni", "Ni", "Ni", "Ni", "Ni", "Ni", "Ni", "Ni", "Ni", "Ni", "Ni", "Ni", "Ni", "Ni", "Ni", "Ni", "Ni", "Ni", "Ni", "Ni", "Ni", "Ni", "Ni", "Ni", "Ni", "Ni", "Ni", "Ni"], "cell": [[7.378801, -0.0, -0.0], [0.0, 7.378801, -0.0], [0.0, 0.0, 19.057389]], "positions": [[3.07473, 4.954453, 14.376013], [4.304531, 1.265053, 15.427289], [3.07473, 3.251976, 15.909833], [4.304531, 5.379614, 16.408877], [3.07473, 7.372618, 17.054974], [4.304531, 2.057032, 17.678856], [3.07473, 4.133414, 18.191449], [4.304531, 6.157367, 18.790021], [0.61513, 0.814702, 0.331964], [1.84493, 2.904012, 0.885254], [0.61513, 4.940148, 1.484586], [1.84493, 6.964101, 2.083158], [0.61513, 1.661682, 2.595752], [1.84493, 3.724896, 3.219634], [0.61513, 5.717901, 3.86573], [1.84493, 0.466738, 4.364774], [1.84493, 6.941376, 13.893469], [3.07473, 1.690213, 13.394425], [1.84493, 3.683218, 12.748328], [3.07473, 5.746432, 12.124446], [1.84493, 0.444014, 11.611853], [3.07473, 2.467966, 11.013281], [1.84493, 4.504102, 10.413949], [3.07473, 6.593412, 9.860659], [1.84493, 1.250748, 9.261327], [3.07473, 3.2747, 8.662755], [1.84493, 5.351082, 8.150161], [3.07473, 0.035496, 7.526279], [1.84493, 2.0285, 6.880183], [3.07473, 4.156139, 6.381139], [1.84493, 6.143061, 5.898594], [3.07473, 2.453661, 4.847318], [5.534331, 4.954453, 14.376013], [6.764131, 1.265053, 15.427289], [5.534331, 3.251976, 15.909833], [6.764131, 5.379614, 16.408877], [5.534331, 7.372618, 17.054974], [6.764131, 2.057032, 17.678856], [5.534331, 4.133414, 18.191449], [6.764131, 6.157367, 18.790021], [3.07473, 0.814702, 0.331964], [4.304531, 2.904012, 0.885254], [3.07473, 4.940148, 1.484586], [4.304531, 6.964101, 2.083158], [3.07473, 1.661682, 2.595752], [4.304531, 3.724896, 3.219634], [3.07473, 5.717901, 3.86573], [4.304531, 0.466738, 4.364774], [4.304531, 6.941376, 13.893469], [5.534331, 1.690213, 13.394425], [4.304531, 3.683218, 12.748328], [5.534331, 5.746432, 12.124446], [4.304531, 0.444014, 11.611853], [5.534331, 2.467966, 11.013281], [4.304531, 4.504102, 10.413949], [5.534331, 6.593412, 9.860659], [4.304531, 1.250748, 9.261327], [5.534331, 3.2747, 8.662755], [4.304531, 5.351082, 8.150161], [5.534331, 0.035496, 7.526279], [4.304531, 2.0285, 6.880183], [5.534331, 4.156139, 6.381139], [4.304531, 6.143061, 5.898594], [5.534331, 2.453661, 4.847318], [0.61513, 4.954453, 14.376013], [1.84493, 1.265053, 15.427289], [0.61513, 3.251976, 15.909833], [1.84493, 5.379614, 16.408877], [0.61513, 7.372618, 17.054974], [1.84493, 2.057032, 17.678856], [0.61513, 4.133414, 18.191449], [1.84493, 6.157367, 18.790021], [5.534331, 0.814702, 0.331964], [6.764131, 2.904012, 0.885254], [5.534331, 4.940148, 1.484586], [6.764131, 6.964101, 2.083158], [5.534331, 1.661682, 2.595752], [6.764131, 3.724896, 3.219634], [5.534331, 5.717901, 3.86573], [6.764131, 0.466738, 4.364774], [6.764131, 6.941376, 13.893469], [0.61513, 1.690213, 13.394425], [6.764131, 3.683218, 12.748328], [0.61513, 5.746432, 12.124446], [6.764131, 0.444014, 11.611853], [0.61513, 2.467966, 11.013281], [6.764131, 4.504102, 10.413949], [0.61513, 6.593412, 9.860659], [6.764131, 1.250748, 9.261327], [0.61513, 3.2747, 8.662755], [6.764131, 5.351082, 8.150161], [0.61513, 0.035496, 7.526279], [6.764131, 2.0285, 6.880183], [0.61513, 4.156139, 6.381139], [6.764131, 6.143061, 5.898594], [0.61513, 2.453661, 4.847318]]}, "relaxed_by_dft_angstrom": {"symbols": ["Ni", "Ni", "Ni", "Ni", "Ni", "Ni", "Ni", "Ni", "Ni", "Ni", "Ni", "Ni", "Ni", "Ni", "Ni", "Ni", "Ni", "Ni", "Ni", "Ni", "Ni", "Ni", "Ni", "Ni", "Ni", "Ni", "Ni", "Ni", "Ni", "Ni", "Ni", "Ni", "Ni", "Ni", "Ni", "Ni", "Ni", "Ni", "Ni", "Ni", "Ni", "Ni", "Ni", "Ni", "Ni", "Ni", "Ni", "Ni", "Ni", "Ni", "Ni", "Ni", "Ni", "Ni", "Ni", "Ni", "Ni", "Ni", "Ni", "Ni", "Ni", "Ni", "Ni", "Ni", "Ni", "Ni", "Ni", "Ni", "Ni", "Ni", "Ni", "Ni", "Ni", "Ni", "Ni", "Ni", "Ni", "Ni", "Ni", "Ni", "Ni", "Ni", "Ni", "Ni", "Ni", "Ni", "Ni", "Ni", "Ni", "Ni", "Ni", "Ni", "Ni", "Ni", "Ni", "Ni"], "cell": [[7.378801, 0.0, 0.0], [0.0, 7.378801, 0.0], [0.0, 0.0, 19.057389]], "positions": [[3.07473, 4.957067, 14.374823], [4.304531, 1.267666, 15.428479], [3.07473, 3.258985, 15.918489], [4.304531, 5.375549, 16.419784], [3.07473, 7.376169, 17.06123], [4.304531, 2.056796, 17.678115], [3.07473, 4.130511, 18.196071], [4.304531, 6.160526, 18.795124], [0.61513, 0.817953, 0.330651], [1.84493, 2.90076, 0.886568], [0.61513, 4.936989, 1.479484], [1.84493, 6.967003, 2.078536], [0.61513, 1.661918, 2.596492], [1.84493, 3.721346, 3.213377], [0.61513, 5.721965, 3.854824], [1.84493, 0.459728, 4.356119], [1.84493, 6.948386, 13.884813], [3.07473, 1.686149, 13.383518], [1.84493, 3.686769, 12.742072], [3.07473, 5.746197, 12.125187], [1.84493, 0.441111, 11.607231], [3.07473, 2.471125, 11.008178], [1.84493, 4.507354, 10.415262], [3.07473, 6.590161, 9.859345], [1.84493, 1.247589, 9.266429], [3.07473, 3.277603, 8.667377], [1.84493, 5.351318, 8.149421], [3.07473, 0.031945, 7.532536], [1.84493, 2.032565, 6.891089], [3.07473, 4.149129, 6.389794], [1.84493, 6.140448, 5.899784], [3.07473, 2.451047, 4.846129], [5.534331, 4.957067, 14.374823], [6.764131, 1.267666, 15.428479], [5.534331, 3.258985, 15.918489], [6.764131, 5.375549, 16.419784], [5.534331, 7.376169, 17.06123], [6.764131, 2.056796, 17.678115], [5.534331, 4.130511, 18.196071], [6.764131, 6.160526, 18.795124], [3.07473, 0.817953, 0.330651], [4.304531, 2.90076, 0.886568], [3.07473, 4.936989, 1.479484], [4.304531, 6.967003, 2.078536], [3.07473, 1.661918, 2.596492], [4.304531, 3.721346, 3.213377], [3.07473, 5.721965, 3.854824], [4.304531, 0.459728, 4.356119], [4.304531, 6.948386, 13.884813], [5.534331, 1.686149, 13.383518], [4.304531, 3.686769, 12.742072], [5.534331, 5.746197, 12.125187], [4.304531, 0.441111, 11.607231], [5.534331, 2.471125, 11.008178], [4.304531, 4.507354, 10.415262], [5.534331, 6.590161, 9.859345], [4.304531, 1.247589, 9.266429], [5.534331, 3.277603, 8.667377], [4.304531, 5.351318, 8.149421], [5.534331, 0.031945, 7.532536], [4.304531, 2.032565, 6.891089], [5.534331, 4.149129, 6.389794], [4.304531, 6.140448, 5.899784], [5.534331, 2.451047, 4.846129], [0.61513, 4.957067, 14.374823], [1.84493, 1.267666, 15.428479], [0.61513, 3.258985, 15.918489], [1.84493, 5.375549, 16.419784], [0.61513, 7.376169, 17.06123], [1.84493, 2.056796, 17.678115], [0.61513, 4.130511, 18.196071], [1.84493, 6.160526, 18.795124], [5.534331, 0.817953, 0.330651], [6.764131, 2.90076, 0.886568], [5.534331, 4.936989, 1.479484], [6.764131, 6.967003, 2.078536], [5.534331, 1.661918, 2.596492], [6.764131, 3.721346, 3.213377], [5.534331, 5.721965, 3.854824], [6.764131, 0.459728, 4.356119], [6.764131, 6.948386, 13.884813], [0.61513, 1.686149, 13.383518], [6.764131, 3.686769, 12.742072], [0.61513, 5.746197, 12.125187], [6.764131, 0.441111, 11.607231], [0.61513, 2.471125, 11.008178], [6.764131, 4.507354, 10.415262], [0.61513, 6.590161, 9.859345], [6.764131, 1.247589, 9.266429], [0.61513, 3.277603, 8.667377], [6.764131, 5.351318, 8.149421], [0.61513, 0.031945, 7.532536], [6.764131, 2.032565, 6.891089], [0.61513, 4.149129, 6.389794], [6.764131, 6.140448, 5.899784], [0.61513, 2.451047, 4.846129]]}}, {"cell": "Σ9(221) tilt boundary with one Pd", "site": "in place of one Ni, 0.1 Å from site 3, with like sites only 2.46 Å apart, 12 neighbours at 2.48–2.86 Å and the next at 3.28, +0.2 µB", "energy_from_the_grain_eV": -0.279, "dft_version": "0.2.0", "k_mesh": [5, 5, 2], "energy_eV": -562278.9401130211, "stress_GPa": [[0.4248, -0.0, -0.0], [-0.0, -0.7969, 0.37], [-0.0, 0.37, -1.6696]], "total_site_moment_bohr_magnetons": 75.82, "start_made_by": "relaxation in the learned potential PET-OMat", "start_angstrom": {"symbols": ["Ni", "Ni", "Ni", "Ni", "Ni", "Ni", "Ni", "Ni", "Ni", "Ni", "Ni", "Ni", "Ni", "Ni", "Ni", "Ni", "Ni", "Ni", "Ni", "Ni", "Ni", "Ni", "Ni", "Ni", "Ni", "Ni", "Ni", "Ni", "Pd", "Ni", "Ni", "Ni", "Ni", "Ni", "Ni", "Ni", "Ni", "Ni", "Ni", "Ni", "Ni", "Ni", "Ni", "Ni", "Ni", "Ni", "Ni", "Ni", "Ni", "Ni", "Ni", "Ni", "Ni", "Ni", "Ni", "Ni", "Ni", "Ni", "Ni", "Ni", "Ni", "Ni", "Ni", "Ni", "Ni", "Ni", "Ni", "Ni", "Ni", "Ni", "Ni", "Ni", "Ni", "Ni", "Ni", "Ni", "Ni", "Ni", "Ni", "Ni", "Ni", "Ni", "Ni", "Ni", "Ni", "Ni", "Ni", "Ni", "Ni", "Ni", "Ni", "Ni", "Ni", "Ni", "Ni", "Ni"], "cell": [[7.378801, 0.0, 0.0], [0.0, 7.378801, 0.0], [0.0, 0.0, 19.057389]], "positions": [[3.076125, 4.943852, 14.382807], [4.305895, 1.290132, 15.427408], [3.076102, 3.272921, 15.933678], [4.305821, 5.401944, 16.413012], [3.075248, 7.40028, 17.053822], [4.305899, 2.076525, 17.679747], [3.076093, 4.158599, 18.191098], [4.304785, 6.192392, 18.783254], [0.616292, 0.841784, 0.326423], [1.845874, 2.931041, 0.875055], [0.616124, 4.977041, 1.461803], [1.845874, 6.997888, 2.079713], [0.614801, 1.690877, 2.580153], [1.845874, 3.764873, 3.178991], [0.617894, 5.757689, 3.857304], [1.845874, 0.511442, 4.357401], [1.845874, 6.935966, 13.918654], [3.076151, 1.663362, 13.386697], [1.845874, 3.664199, 12.761838], [3.075949, 5.724027, 12.149644], [1.845874, 0.411475, 11.634189], [3.076828, 2.445246, 11.02919], [1.845874, 4.476737, 10.440699], [3.077358, 6.552189, 9.893396], [1.845874, 1.205478, 9.318358], [3.086696, 3.254053, 8.694905], [1.845874, 5.311217, 8.17285], [3.106586, -0.050276, 7.598905], [1.845874, 1.943459, 6.835757], [3.08789, 4.172661, 6.397988], [1.845874, 6.168446, 5.911161], [3.113045, 2.533548, 4.786174], [5.535275, 4.945967, 14.379885], [6.764655, 1.290132, 15.427408], [5.535275, 3.27351, 15.931083], [6.764729, 5.401944, 16.413012], [5.535275, 7.400832, 17.055278], [6.764651, 2.076525, 17.679747], [5.535275, 4.159055, 18.18906], [6.765765, 6.192392, 18.783254], [3.075457, 0.841784, 0.326423], [4.306618, 2.930471, 0.875733], [3.075624, 4.977041, 1.461803], [4.304452, 6.998484, 2.079837], [3.076948, 1.690877, 2.580153], [4.312605, 3.771943, 3.173722], [3.073854, 5.757689, 3.857304], [4.304051, 0.492922, 4.369953], [4.305452, 6.937266, 13.913346], [5.535275, 1.66307, 13.384322], [4.306118, 3.664944, 12.759529], [5.535275, 5.727196, 12.143926], [4.30577, 0.41452, 11.624888], [5.535275, 2.444847, 11.024341], [4.307847, 4.479032, 10.438575], [5.535275, 6.56298, 9.881332], [4.305142, 1.221575, 9.287024], [5.535275, 3.241752, 8.680215], [4.313388, 5.314069, 8.173868], [5.535275, -7.5e-05, 7.562846], [4.343353, 1.999248, 6.871321], [5.535275, 4.143615, 6.41181], [4.313476, 6.146722, 5.904697], [5.535275, 2.504494, 4.818205], [0.615623, 4.943852, 14.382807], [1.845874, 1.291697, 15.42794], [0.615647, 3.272921, 15.933678], [1.845874, 5.400418, 16.414302], [0.616501, 7.40028, 17.053822], [1.845874, 2.07706, 17.679479], [0.615656, 4.158599, 18.191098], [1.845874, 6.19079, 18.78473], [5.535275, 0.842429, 0.330142], [6.763932, 2.930471, 0.875733], [5.535275, 4.979986, 1.455673], [6.766097, 6.998484, 2.079837], [5.535275, 1.690208, 2.591371], [6.757945, 3.771943, 3.173722], [5.535275, 5.76139, 3.847362], [6.766499, 0.492922, 4.369953], [6.765098, 6.937266, 13.913346], [0.615597, 1.663362, 13.386697], [6.764432, 3.664944, 12.759529], [0.6158, 5.724027, 12.149644], [6.76478, 0.41452, 11.624888], [0.614921, 2.445246, 11.02919], [6.762703, 4.479032, 10.438575], [0.614391, 6.552189, 9.893396], [6.765407, 1.221575, 9.287024], [0.605052, 3.254053, 8.694905], [6.757162, 5.314069, 8.173868], [0.585163, -0.050276, 7.598905], [6.727196, 1.999248, 6.871321], [0.603859, 4.172661, 6.397988], [6.757074, 6.146722, 5.904697], [0.578703, 2.533548, 4.786174]]}, "relaxed_by_dft_angstrom": {"symbols": ["Ni", "Ni", "Ni", "Ni", "Ni", "Ni", "Ni", "Ni", "Ni", "Ni", "Ni", "Ni", "Ni", "Ni", "Ni", "Ni", "Ni", "Ni", "Ni", "Ni", "Ni", "Ni", "Ni", "Ni", "Ni", "Ni", "Ni", "Ni", "Pd", "Ni", "Ni", "Ni", "Ni", "Ni", "Ni", "Ni", "Ni", "Ni", "Ni", "Ni", "Ni", "Ni", "Ni", "Ni", "Ni", "Ni", "Ni", "Ni", "Ni", "Ni", "Ni", "Ni", "Ni", "Ni", "Ni", "Ni", "Ni", "Ni", "Ni", "Ni", "Ni", "Ni", "Ni", "Ni", "Ni", "Ni", "Ni", "Ni", "Ni", "Ni", "Ni", "Ni", "Ni", "Ni", "Ni", "Ni", "Ni", "Ni", "Ni", "Ni", "Ni", "Ni", "Ni", "Ni", "Ni", "Ni", "Ni", "Ni", "Ni", "Ni", "Ni", "Ni", "Ni", "Ni", "Ni", "Ni"], "cell": [[7.378801, 0.0, 0.0], [0.0, 7.378801, 0.0], [0.0, 0.0, 19.057389]], "positions": [[3.076163, 4.945116, 14.383789], [4.305852, 1.289079, 15.427638], [3.075908, 3.272846, 15.931447], [4.305845, 5.401697, 16.413602], [3.075334, 7.400833, 17.05503], [4.305887, 2.077981, 17.679084], [3.07583, 4.158883, 18.191008], [4.304823, 6.192165, 18.78395], [0.616149, 0.842753, 0.325792], [1.845874, 2.93214, 0.875792], [0.615987, 4.976709, 1.463776], [1.845874, 6.998417, 2.079487], [0.614229, 1.691779, 2.578897], [1.845874, 3.766773, 3.181549], [0.617919, 5.760408, 3.857772], [1.845874, 0.511655, 4.356948], [1.845874, 6.935106, 13.916233], [3.07619, 1.663239, 13.387236], [1.845874, 3.664599, 12.763104], [3.076061, 5.722792, 12.148705], [1.845874, 0.411125, 11.634312], [3.076895, 2.444937, 11.030664], [1.845874, 4.476624, 10.440537], [3.077493, 6.552268, 9.892908], [1.845874, 1.20484, 9.321219], [3.085489, 3.254359, 8.695685], [1.845874, 5.30875, 8.171052], [3.107407, -0.052395, 7.600111], [1.845874, 1.93828, 6.8311], [3.091008, 4.173446, 6.390663], [1.845874, 6.16636, 5.912319], [3.110542, 2.531211, 4.785668], [5.535275, 4.947234, 14.381041], [6.764698, 1.289079, 15.427638], [5.535275, 3.273532, 15.929222], [6.764705, 5.401697, 16.413602], [5.535275, 7.401272, 17.055904], [6.764663, 2.077981, 17.679084], [5.535275, 4.15929, 18.189859], [6.765727, 6.192165, 18.78395], [3.075599, 0.842753, 0.325792], [4.306526, 2.931704, 0.876021], [3.075762, 4.976709, 1.463776], [4.305018, 6.998307, 2.078944], [3.07752, 1.691779, 2.578897], [4.3116, 3.770702, 3.176873], [3.073829, 5.760408, 3.857772], [4.305132, 0.493342, 4.365511], [4.305459, 6.936552, 13.911658], [5.535275, 1.662835, 13.38498], [4.306157, 3.665264, 12.761264], [5.535275, 5.725475, 12.14354], [4.305756, 0.414261, 11.625686], [5.535275, 2.444418, 11.025547], [4.306966, 4.477701, 10.437461], [5.535275, 6.563067, 9.882912], [4.304892, 1.221408, 9.287063], [5.535275, 3.242509, 8.683977], [4.313005, 5.313914, 8.173173], [5.535275, 2.2e-05, 7.564093], [4.349614, 2.003297, 6.87326], [5.535275, 4.144488, 6.409415], [4.312764, 6.148517, 5.906008], [5.535275, 2.502299, 4.818792], [0.615585, 4.945116, 14.383789], [1.845874, 1.289752, 15.428585], [0.61584, 3.272846, 15.931447], [1.845874, 5.400916, 16.414416], [0.616415, 7.400833, 17.05503], [1.845874, 2.078391, 17.679362], [0.615918, 4.158883, 18.191008], [1.845874, 6.190882, 18.785535], [5.535275, 0.843289, 0.328245], [6.764023, 2.931704, 0.876021], [5.535275, 4.978804, 1.458128], [6.765532, 6.998307, 2.078944], [5.535275, 1.690606, 2.588985], [6.75895, 3.770702, 3.176873], [5.535275, 5.759623, 3.848883], [6.765418, 0.493342, 4.365511], [6.765091, 6.936552, 13.911658], [0.615558, 1.663239, 13.387236], [6.764392, 3.665264, 12.761264], [0.615687, 5.722792, 12.148705], [6.764794, 0.414261, 11.625686], [0.614854, 2.444937, 11.030664], [6.763584, 4.477701, 10.437461], [0.614255, 6.552268, 9.892908], [6.765658, 1.221408, 9.287063], [0.60626, 3.254359, 8.695685], [6.757545, 5.313914, 8.173173], [0.584342, -0.052395, 7.600111], [6.720936, 2.003297, 6.87326], [0.600741, 4.173446, 6.390663], [6.757785, 6.148517, 5.906008], [0.581207, 2.531211, 4.785668]]}}, {"cell": "Σ9(221) tilt boundary with one Pd", "site": "in place of one Ni, 0.2 Å from site 2, with like sites only 2.46 Å apart, 11 neighbours at 2.36–2.80 Å and the next at 3.29, +0.3 µB", "energy_from_the_grain_eV": -0.227, "dft_version": "0.2.0", "k_mesh": [5, 5, 2], "energy_eV": -562278.8952359033, "stress_GPa": [[0.5878, -0.0, -0.0], [-0.0, -1.1423, 0.244], [-0.0, 0.244, -1.3363]], "total_site_moment_bohr_magnetons": 75.79, "start_made_by": "relaxation in the learned potential PET-OMat", "start_angstrom": {"symbols": ["Ni", "Ni", "Ni", "Ni", "Ni", "Ni", "Ni", "Ni", "Ni", "Ni", "Ni", "Ni", "Ni", "Ni", "Ni", "Ni", "Ni", "Ni", "Ni", "Ni", "Ni", "Ni", "Ni", "Ni", "Ni", "Ni", "Ni", "Ni", "Ni", "Ni", "Ni", "Ni", "Ni", "Ni", "Ni", "Ni", "Ni", "Ni", "Ni", "Ni", "Ni", "Ni", "Ni", "Ni", "Ni", "Ni", "Ni", "Ni", "Ni", "Ni", "Ni", "Ni", "Ni", "Ni", "Ni", "Ni", "Ni", "Ni", "Ni", "Ni", "Ni", "Ni", "Ni", "Ni", "Ni", "Ni", "Pd", "Ni", "Ni", "Ni", "Ni", "Ni", "Ni", "Ni", "Ni", "Ni", "Ni", "Ni", "Ni", "Ni", "Ni", "Ni", "Ni", "Ni", "Ni", "Ni", "Ni", "Ni", "Ni", "Ni", "Ni", "Ni", "Ni", "Ni", "Ni", "Ni"], "cell": [[7.378801, 0.0, 0.0], [0.0, 7.378801, 0.0], [0.0, 0.0, 19.057389]], "positions": [[3.070804, 4.997115, 14.392926], [4.305475, 1.200375, 15.459378], [3.117841, 3.223619, 15.897194], [4.305475, 5.350661, 16.445213], [3.085512, 7.342489, 17.119526], [4.305475, 2.036994, 17.696184], [3.073837, 4.106492, 18.201274], [4.305475, 6.126998, 18.833738], [0.616074, 0.804262, 0.350152], [1.845603, 2.886727, 0.895886], [0.616074, 4.915674, 1.501892], [1.845479, 6.950265, 2.097676], [0.616074, 1.652093, 2.606934], [1.845751, 3.705697, 3.230395], [0.616074, 5.706189, 3.873732], [1.845753, 0.45429, 4.358769], [1.867271, 6.993172, 13.785671], [3.080181, 1.733897, 13.411668], [1.837136, 3.726985, 12.764438], [3.078834, 5.761389, 12.106648], [1.847922, 0.485519, 11.579216], [3.074838, 2.510526, 11.021973], [1.847311, 4.530733, 10.407097], [3.077132, 6.616736, 9.852914], [1.846435, 1.281033, 9.265459], [3.076304, 3.30309, 8.667308], [1.846797, 5.371415, 8.144608], [3.076057, 0.056913, 7.535863], [1.846213, 2.057578, 6.902096], [3.076403, 4.163258, 6.380608], [1.846588, 6.156354, 5.909496], [3.076198, 2.438785, 4.860599], [5.540146, 4.997115, 14.392926], [6.725536, 1.132519, 15.450456], [5.493108, 3.223619, 15.897194], [6.753407, 5.380831, 16.445442], [5.525437, 7.342489, 17.119526], [6.754899, 2.030699, 17.688207], [5.537112, 4.106492, 18.201274], [6.765088, 6.131969, 18.829953], [3.075626, 0.80135, 0.35524], [4.305475, 2.88771, 0.899147], [3.074959, 4.915076, 1.503573], [4.305475, 6.950221, 2.097592], [3.075435, 1.652548, 2.608608], [4.305475, 3.706286, 3.231209], [3.075823, 5.705909, 3.875326], [4.305475, 0.453611, 4.358653], [4.305475, 6.969487, 13.84844], [5.530769, 1.733897, 13.411668], [4.305475, 3.726762, 12.754355], [5.532115, 5.761389, 12.106648], [4.305475, 0.477393, 11.607843], [5.536111, 2.510526, 11.021973], [4.305475, 4.5302, 10.408344], [5.533817, 6.616736, 9.852914], [4.305475, 1.278967, 9.276746], [5.534646, 3.30309, 8.667308], [4.305475, 5.371169, 8.147065], [5.534893, 0.056913, 7.535863], [4.305475, 2.055478, 6.904984], [5.534546, 4.163258, 6.380608], [4.305475, 6.15735, 5.911399], [5.534751, 2.438785, 4.860599], [0.616074, 5.126809, 14.346045], [1.885414, 1.132519, 15.450456], [0.616074, 3.224563, 15.743354], [1.857542, 5.380831, 16.445442], [0.616074, 7.352397, 17.112871], [1.856051, 2.030699, 17.688207], [0.616074, 4.109206, 18.204484], [1.845861, 6.131969, 18.829953], [5.535323, 0.80135, 0.35524], [6.765346, 2.886727, 0.895886], [5.53599, 4.915076, 1.503573], [6.765471, 6.950265, 2.097676], [5.535515, 1.652548, 2.608608], [6.765199, 3.705697, 3.230395], [5.535127, 5.705909, 3.875326], [6.765197, 0.45429, 4.358769], [6.743678, 6.993172, 13.785671], [0.616074, 1.70685, 13.401435], [6.773813, 3.726985, 12.764438], [0.616074, 5.778905, 12.077108], [6.763027, 0.485519, 11.579216], [0.616074, 2.510914, 11.016036], [6.763639, 4.530733, 10.407097], [0.616074, 6.620017, 9.837788], [6.764515, 1.281033, 9.265459], [0.616074, 3.304976, 8.666463], [6.764152, 5.371415, 8.144608], [0.616074, 0.058691, 7.527819], [6.764736, 2.057578, 6.902096], [0.616074, 4.163587, 6.379554], [6.764361, 6.156354, 5.909496], [0.616074, 2.438785, 4.859604]]}, "relaxed_by_dft_angstrom": {"symbols": ["Ni", "Ni", "Ni", "Ni", "Ni", "Ni", "Ni", "Ni", "Ni", "Ni", "Ni", "Ni", "Ni", "Ni", "Ni", "Ni", "Ni", "Ni", "Ni", "Ni", "Ni", "Ni", "Ni", "Ni", "Ni", "Ni", "Ni", "Ni", "Ni", "Ni", "Ni", "Ni", "Ni", "Ni", "Ni", "Ni", "Ni", "Ni", "Ni", "Ni", "Ni", "Ni", "Ni", "Ni", "Ni", "Ni", "Ni", "Ni", "Ni", "Ni", "Ni", "Ni", "Ni", "Ni", "Ni", "Ni", "Ni", "Ni", "Ni", "Ni", "Ni", "Ni", "Ni", "Ni", "Ni", "Ni", "Pd", "Ni", "Ni", "Ni", "Ni", "Ni", "Ni", "Ni", "Ni", "Ni", "Ni", "Ni", "Ni", "Ni", "Ni", "Ni", "Ni", "Ni", "Ni", "Ni", "Ni", "Ni", "Ni", "Ni", "Ni", "Ni", "Ni", "Ni", "Ni", "Ni"], "cell": [[7.378801, 0.0, 0.0], [0.0, 7.378801, 0.0], [0.0, 0.0, 19.057389]], "positions": [[3.074594, 4.988207, 14.387238], [4.305475, 1.207752, 15.455388], [3.1202, 3.225827, 15.906412], [4.305475, 5.353771, 16.441975], [3.08528, 7.343012, 17.113517], [4.305475, 2.037772, 17.699124], [3.0729, 4.110137, 18.201361], [4.305475, 6.128832, 18.831384], [0.616074, 0.801865, 0.3501], [1.845699, 2.885339, 0.897802], [0.616074, 4.91638, 1.49829], [1.845637, 6.949063, 2.098215], [0.616074, 1.649445, 2.607712], [1.845888, 3.704951, 3.228033], [0.616074, 5.704536, 3.873949], [1.845733, 0.454455, 4.360567], [1.862683, 6.984891, 13.805838], [3.078582, 1.729959, 13.407334], [1.838524, 3.724672, 12.754001], [3.079193, 5.764224, 12.109243], [1.848648, 0.482927, 11.586689], [3.074126, 2.50737, 11.017838], [1.846647, 4.531515, 10.406792], [3.076911, 6.618737, 9.854101], [1.846884, 1.279984, 9.264643], [3.076232, 3.30372, 8.666044], [1.846499, 5.374119, 8.146221], [3.075987, 0.058276, 7.534686], [1.846325, 2.05973, 6.900815], [3.076244, 4.165616, 6.38159], [1.846692, 6.157213, 5.909428], [3.075773, 2.440548, 4.8594], [5.536356, 4.988207, 14.387238], [6.720103, 1.142091, 15.448537], [5.490749, 3.225827, 15.906412], [6.753479, 5.38865, 16.437683], [5.525669, 7.343012, 17.113517], [6.75149, 2.027761, 17.695203], [5.538049, 4.110137, 18.201361], [6.764452, 6.134701, 18.825737], [3.07524, 0.799954, 0.354221], [4.305475, 2.887296, 0.899729], [3.074788, 4.916036, 1.501788], [4.305475, 6.9495, 2.097508], [3.075797, 1.64988, 2.609139], [4.305475, 3.705763, 3.229229], [3.07561, 5.704128, 3.87631], [4.305475, 0.453913, 4.361038], [4.305475, 6.968836, 13.855391], [5.532368, 1.729959, 13.407334], [4.305475, 3.722722, 12.747706], [5.531756, 5.764224, 12.109243], [4.305475, 0.477147, 11.606553], [5.536824, 2.50737, 11.017838], [4.305475, 4.53136, 10.408717], [5.534038, 6.618737, 9.854101], [4.305475, 1.278578, 9.272783], [5.534718, 3.30372, 8.666044], [4.305475, 5.373364, 8.148367], [5.534962, 0.058276, 7.534686], [4.305475, 2.057651, 6.902898], [5.534706, 4.165616, 6.38159], [4.305475, 6.15751, 5.910973], [5.535177, 2.440548, 4.8594], [0.616074, 5.101741, 14.335572], [1.890846, 1.142091, 15.448537], [0.616074, 3.221335, 15.764545], [1.857471, 5.38865, 16.437683], [0.616074, 7.355296, 17.106174], [1.85946, 2.027761, 17.695203], [0.616074, 4.114484, 18.20991], [1.846498, 6.134701, 18.825737], [5.535709, 0.799954, 0.354221], [6.76525, 2.885339, 0.897802], [5.536162, 4.916036, 1.501788], [6.765313, 6.949063, 2.098215], [5.535153, 1.64988, 2.609139], [6.765062, 3.704951, 3.228033], [5.53534, 5.704128, 3.87631], [6.765217, 0.454455, 4.360567], [6.748267, 6.984891, 13.805838], [0.616074, 1.70859, 13.404138], [6.772426, 3.724672, 12.754001], [0.616074, 5.782457, 12.07924], [6.762302, 0.482927, 11.586689], [0.616074, 2.505949, 11.013257], [6.764302, 4.531515, 10.406792], [0.616074, 6.623394, 9.841189], [6.764066, 1.279984, 9.264643], [0.616074, 3.304427, 8.665195], [6.76445, 5.374119, 8.146221], [0.616074, 0.060041, 7.527714], [6.764624, 2.05973, 6.900815], [0.616074, 4.165971, 6.380584], [6.764258, 6.157213, 5.909428], [0.616074, 2.440474, 4.858603]]}}, {"cell": "Σ9(221) tilt boundary with one Pd", "site": "in place of one Ni, 0.1 Å from site 4, with like sites only 2.46 Å apart, 11 neighbours at 2.46–2.57 Å and the next at 3.36, +0.2 µB", "energy_from_the_grain_eV": -0.137, "dft_version": "0.2.0", "k_mesh": [5, 5, 2], "energy_eV": -562278.8076063739, "stress_GPa": [[0.2693, -0.0, -0.0], [-0.0, -1.4614, -0.0687], [-0.0, -0.0687, -1.1946]], "total_site_moment_bohr_magnetons": 75.74, "start_made_by": "relaxation in the learned potential PET-OMat", "start_angstrom": {"symbols": ["Ni", "Ni", "Ni", "Ni", "Ni", "Ni", "Ni", "Ni", "Ni", "Ni", "Ni", "Ni", "Ni", "Ni", "Ni", "Ni", "Ni", "Ni", "Ni", "Ni", "Ni", "Ni", "Ni", "Ni", "Ni", "Ni", "Ni", "Ni", "Ni", "Ni", "Ni", "Ni", "Ni", "Ni", "Ni", "Ni", "Ni", "Ni", "Ni", "Ni", "Ni", "Ni", "Ni", "Ni", "Ni", "Ni", "Ni", "Ni", "Ni", "Ni", "Ni", "Ni", "Ni", "Ni", "Ni", "Ni", "Ni", "Ni", "Ni", "Pd", "Ni", "Ni", "Ni", "Ni", "Ni", "Ni", "Ni", "Ni", "Ni", "Ni", "Ni", "Ni", "Ni", "Ni", "Ni", "Ni", "Ni", "Ni", "Ni", "Ni", "Ni", "Ni", "Ni", "Ni", "Ni", "Ni", "Ni", "Ni", "Ni", "Ni", "Ni", "Ni", "Ni", "Ni", "Ni", "Ni"], "cell": [[7.378801, 0.0, 0.0], [0.0, 7.378801, 0.0], [0.0, 0.0, 19.057389]], "positions": [[3.075995, 4.970062, 14.386761], [4.30564, 1.278377, 15.435788], [3.075568, 3.266644, 15.920561], [4.30558, 5.381296, 16.42897], [3.075956, 7.382791, 17.061661], [4.305695, 2.064951, 17.68096], [3.075915, 4.134235, 18.19908], [4.305708, 6.167086, 18.795118], [0.615556, 0.826016, 0.326838], [1.845874, 2.902038, 0.888427], [0.615642, 4.938766, 1.473105], [1.845874, 6.977959, 2.062461], [0.614499, 1.662821, 2.598948], [1.845874, 3.719145, 3.21], [0.624252, 5.731342, 3.814319], [1.845874, 0.458368, 4.353605], [1.845874, 6.956865, 13.895306], [3.075143, 1.691756, 13.394217], [1.845874, 3.695987, 12.760804], [3.076213, 5.754998, 12.139157], [1.845874, 0.443997, 11.616449], [3.071785, 2.478888, 11.030787], [1.845874, 4.519373, 10.436317], [3.07746, 6.59236, 9.865685], [1.845874, 1.246998, 9.277438], [3.06651, 3.284471, 8.699638], [1.845874, 5.355882, 8.158428], [3.04284, 0.02964, 7.518781], [1.845874, 2.03872, 6.902295], [3.057081, 4.133183, 6.409114], [1.845874, 6.117689, 5.878515], [3.073422, 2.450104, 4.846458], [5.535275, 4.968297, 14.387798], [6.76491, 1.278377, 15.435788], [5.535275, 3.26711, 15.923826], [6.76497, 5.381296, 16.42897], [5.535275, 7.383274, 17.063062], [6.764854, 2.064951, 17.68096], [5.535275, 4.135097, 18.201773], [6.764842, 6.167086, 18.795118], [3.076193, 0.826016, 0.326838], [4.306145, 2.903217, 0.891316], [3.076106, 4.938766, 1.473105], [4.305627, 6.97697, 2.069622], [3.07725, 1.662821, 2.598948], [4.306105, 3.721947, 3.217312], [3.067496, 5.731342, 3.814319], [4.30579, 0.455078, 4.367132], [4.305487, 6.956959, 13.898948], [5.535275, 1.691446, 13.395272], [4.305083, 3.693729, 12.761238], [5.535275, 5.752303, 12.142339], [4.304494, 0.44495, 11.622079], [5.535275, 2.476827, 11.031512], [4.304812, 4.512836, 10.436685], [5.535275, 6.585368, 9.882723], [4.287617, 1.263419, 9.302505], [5.535275, 3.279035, 8.697979], [4.287617, 5.325337, 8.158869], [5.535275, 0.053027, 7.451873], [4.272648, 2.108291, 6.91123], [5.535275, 4.147246, 6.408727], [4.264926, 6.063641, 5.84483], [5.535275, 2.447896, 4.861025], [0.615754, 4.970062, 14.386761], [1.845874, 1.276611, 15.4346], [0.616181, 3.266644, 15.920561], [1.845874, 5.381252, 16.427672], [0.615793, 7.382791, 17.061661], [1.845874, 2.064507, 17.678921], [0.615833, 4.134235, 18.19908], [1.845874, 6.166332, 18.792644], [5.535275, 0.826414, 0.331034], [6.764405, 2.903217, 0.891316], [5.535275, 4.940039, 1.477476], [6.764922, 6.97697, 2.069622], [5.535275, 1.664051, 2.606469], [6.764445, 3.721947, 3.217312], [5.535275, 5.732051, 3.825582], [6.76476, 0.455078, 4.367132], [6.765063, 6.956959, 13.898948], [0.616605, 1.691756, 13.394217], [6.765467, 3.693729, 12.761238], [0.615535, 5.754998, 12.139157], [6.766056, 0.44495, 11.622079], [0.619964, 2.478888, 11.030787], [6.765738, 4.512836, 10.436685], [0.614288, 6.59236, 9.865685], [6.782932, 1.263419, 9.302505], [0.625239, 3.284471, 8.699638], [6.782932, 5.325337, 8.158869], [0.648909, 0.02964, 7.518781], [6.797902, 2.108291, 6.91123], [0.634667, 4.133183, 6.409114], [6.805623, 6.063641, 5.84483], [0.618327, 2.450104, 4.846458]]}, "relaxed_by_dft_angstrom": {"symbols": ["Ni", "Ni", "Ni", "Ni", "Ni", "Ni", "Ni", "Ni", "Ni", "Ni", "Ni", "Ni", "Ni", "Ni", "Ni", "Ni", "Ni", "Ni", "Ni", "Ni", "Ni", "Ni", "Ni", "Ni", "Ni", "Ni", "Ni", "Ni", "Ni", "Ni", "Ni", "Ni", "Ni", "Ni", "Ni", "Ni", "Ni", "Ni", "Ni", "Ni", "Ni", "Ni", "Ni", "Ni", "Ni", "Ni", "Ni", "Ni", "Ni", "Ni", "Ni", "Ni", "Ni", "Ni", "Ni", "Ni", "Ni", "Ni", "Ni", "Pd", "Ni", "Ni", "Ni", "Ni", "Ni", "Ni", "Ni", "Ni", "Ni", "Ni", "Ni", "Ni", "Ni", "Ni", "Ni", "Ni", "Ni", "Ni", "Ni", "Ni", "Ni", "Ni", "Ni", "Ni", "Ni", "Ni", "Ni", "Ni", "Ni", "Ni", "Ni", "Ni", "Ni", "Ni", "Ni", "Ni"], "cell": [[7.378801, 0.0, 0.0], [0.0, 7.378801, 0.0], [0.0, 0.0, 19.057389]], "positions": [[3.075422, 4.969792, 14.38684], [4.305539, 1.276153, 15.436733], [3.07583, 3.265263, 15.919515], [4.305612, 5.380531, 16.427355], [3.075733, 7.381843, 17.063056], [4.305798, 2.064633, 17.680698], [3.075873, 4.134272, 18.197861], [4.305775, 6.164718, 18.794957], [0.6157, 0.824174, 0.326312], [1.845874, 2.902367, 0.888179], [0.615648, 4.937138, 1.47526], [1.845874, 6.974532, 2.065635], [0.614418, 1.662426, 2.595864], [1.845874, 3.71638, 3.211656], [0.623153, 5.726593, 3.82016], [1.845874, 0.457387, 4.347977], [1.845874, 6.956783, 13.896348], [3.075423, 1.692089, 13.396067], [1.845874, 3.69562, 12.761433], [3.07614, 5.75474, 12.139986], [1.845874, 0.44486, 11.618944], [3.0723, 2.479709, 11.03187], [1.845874, 4.519456, 10.437014], [3.077321, 6.594003, 9.867591], [1.845874, 1.250733, 9.280931], [3.067165, 3.287045, 8.69683], [1.845874, 5.355275, 8.159092], [3.036463, 0.032132, 7.525451], [1.845874, 2.042025, 6.903011], [3.058277, 4.137491, 6.402577], [1.845874, 6.125117, 5.880404], [3.074322, 2.444737, 4.847748], [5.535275, 4.968595, 14.386781], [6.765011, 1.276153, 15.436733], [5.535275, 3.265086, 15.920501], [6.764937, 5.380531, 16.427355], [5.535275, 7.382162, 17.064047], [6.764751, 2.064633, 17.680698], [5.535275, 4.134917, 18.199404], [6.764775, 6.164718, 18.794957], [3.076049, 0.824174, 0.326312], [4.305921, 2.90396, 0.889654], [3.076101, 4.937138, 1.47526], [4.305471, 6.973401, 2.06901], [3.07733, 1.662426, 2.595864], [4.306106, 3.718645, 3.218638], [3.068596, 5.726593, 3.82016], [4.305285, 0.452068, 4.355338], [4.305611, 6.955956, 13.899275], [5.535275, 1.691615, 13.396716], [4.305005, 3.694148, 12.761859], [5.535275, 5.752838, 12.139478], [4.304431, 0.445913, 11.623467], [5.535275, 2.478529, 11.03274], [4.304343, 4.513279, 10.435738], [5.535275, 6.587628, 9.882965], [4.28625, 1.268464, 9.305973], [5.535275, 3.281896, 8.694623], [4.287277, 5.323652, 8.159052], [5.535275, 0.057744, 7.455373], [4.269931, 2.110758, 6.908653], [5.535275, 4.151648, 6.398786], [4.260594, 6.074602, 5.848545], [5.535275, 2.442041, 4.860237], [0.616327, 4.969792, 14.38684], [1.845874, 1.275677, 15.435651], [0.615918, 3.265263, 15.919515], [1.845874, 5.38013, 16.427545], [0.616016, 7.381843, 17.063056], [1.845874, 2.064439, 17.67968], [0.615875, 4.134272, 18.197861], [1.845874, 6.164751, 18.79416], [5.535275, 0.824641, 0.329801], [6.764628, 2.90396, 0.889654], [5.535275, 4.938194, 1.479672], [6.765079, 6.973401, 2.06901], [5.535275, 1.663344, 2.601764], [6.764444, 3.718645, 3.218638], [5.535275, 5.728463, 3.831362], [6.765264, 0.452068, 4.355338], [6.764938, 6.955956, 13.899275], [0.616325, 1.692089, 13.396067], [6.765544, 3.694148, 12.761859], [0.615609, 5.75474, 12.139986], [6.766119, 0.445913, 11.623467], [0.619449, 2.479709, 11.03187], [6.766207, 4.513279, 10.435738], [0.614428, 6.594003, 9.867591], [6.7843, 1.268464, 9.305973], [0.624583, 3.287045, 8.69683], [6.783272, 5.323652, 8.159052], [0.655285, 0.032132, 7.525451], [6.800619, 2.110758, 6.908653], [0.633471, 4.137491, 6.402577], [6.809955, 6.074602, 5.848545], [0.617427, 2.444737, 4.847748]]}}, {"cell": "clean Σ5(100) twist boundary", "dft_version": "0.2.0", "k_mesh": [4, 4, 2], "energy_eV": -584519.1276178955, "stress_GPa": [[1.8382, 0.0, -0.0], [0.0, 1.8382, -0.0], [-0.0, -0.0, 0.2944]], "total_site_moment_bohr_magnetons": 81.76, "start_made_by": "relaxation in the learned potential PET-OMat", "start_angstrom": {"symbols": ["Ni", "Ni", "Ni", "Ni", "Ni", "Ni", "Ni", "Ni", "Ni", "Ni", "Ni", "Ni", "Ni", "Ni", "Ni", "Ni", "Ni", "Ni", "Ni", "Ni", "Ni", "Ni", "Ni", "Ni", "Ni", "Ni", "Ni", "Ni", "Ni", "Ni", "Ni", "Ni", "Ni", "Ni", "Ni", "Ni", "Ni", "Ni", "Ni", "Ni", "Ni", "Ni", "Ni", "Ni", "Ni", "Ni", "Ni", "Ni", "Ni", "Ni", "Ni", "Ni", "Ni", "Ni", "Ni", "Ni", "Ni", "Ni", "Ni", "Ni", "Ni", "Ni", "Ni", "Ni", "Ni", "Ni", "Ni", "Ni", "Ni", "Ni", "Ni", "Ni", "Ni", "Ni", "Ni", "Ni", "Ni", "Ni", "Ni", "Ni", "Ni", "Ni", "Ni", "Ni", "Ni", "Ni", "Ni", "Ni", "Ni", "Ni", "Ni", "Ni", "Ni", "Ni", "Ni", "Ni", "Ni", "Ni", "Ni", "Ni"], "cell": [[7.378801, -2.4596, 0.0], [2.4596, 7.378801, 0.0], [0.0, 0.0, 17.910358]], "positions": [[7.440753, 2.481685, 14.490384], [2.401467, 2.464454, 14.490384], [2.470125, 4.872627, 14.490384], [4.92111, 2.47307, 14.270208], [7.372094, 0.073512, 14.490384], [8.627154, 3.716359, 16.165516], [3.704799, 3.686226, 16.165516], [6.13742, 1.259913, 16.165516], [1.215066, 1.22978, 16.165516], [8.61051, 1.243269, 16.227133], [7.38071, -2.446131, 0.010575], [7.368825, 0.003515, 0.010575], [7.370756, 2.484954, 0.010575], [2.471463, 2.461185, 0.010575], [2.473394, 4.942624, 0.010575], [1.215066, 1.22978, 1.765991], [8.61051, 1.243269, 1.704374], [8.627154, 3.716359, 1.765991], [3.704799, 3.686226, 1.765991], [6.13742, 1.259913, 1.765991], [2.401467, 2.464454, 3.441123], [2.470125, 4.872627, 3.441123], [7.38071, -2.446131, 3.661299], [7.372094, 0.073512, 3.441123], [7.440753, 2.481685, 3.441123], [2.750388, 5.713415, 12.396301], [7.091832, -0.767276, 12.396301], [6.599965, 2.761948, 12.396301], [8.61051, 1.243269, 12.616478], [3.242254, 2.184191, 12.396301], [6.909568, 1.00253, 10.72117], [1.472448, 2.001927, 10.72117], [8.369771, 2.944212, 10.72117], [2.932652, 3.943609, 10.72117], [7.38071, -2.446131, 10.659552], [8.61051, 1.243269, 8.965753], [3.184296, 2.223574, 8.965753], [2.711005, 5.655456, 8.965753], [7.131214, -0.709317, 8.965753], [6.657924, 2.722565, 8.965753], [2.932652, 3.943609, 7.210337], [4.92111, 2.47307, 7.271954], [6.909568, 1.00253, 7.210337], [1.472448, 2.001927, 7.210337], [8.369771, 2.944212, 7.210337], [7.091832, -0.767276, 5.535205], [6.599965, 2.761948, 5.535205], [8.61051, 1.243269, 5.315029], [3.242254, 2.184191, 5.535205], [2.750388, 5.713415, 5.535205], [2.521552, 0.022085, 14.490384], [7.320667, 4.924054, 14.490384], [4.929725, -0.046574, 14.490384], [7.38071, -2.446131, 14.270208], [4.912494, 4.992713, 14.490384], [3.707953, 1.256759, 16.165516], [6.164399, -1.232974, 16.165516], [3.67782, 6.179113, 16.165516], [6.134266, 3.68938, 16.165516], [3.69131, -1.216331, 16.227133], [4.92111, 2.47307, 0.010575], [4.909225, 4.922716, 0.010575], [2.451556, 0.025354, 0.010575], [7.390664, 4.920785, 0.010575], [4.932995, 0.023423, 0.010575], [6.134266, 3.68938, 1.765991], [3.69131, -1.216331, 1.704374], [3.707953, 1.256759, 1.765991], [6.164399, -1.232974, 1.765991], [3.67782, 6.179113, 1.765991], [7.320667, 4.924054, 3.441123], [4.929725, -0.046574, 3.441123], [4.92111, 2.47307, 3.661299], [4.912494, 4.992713, 3.441123], [2.521552, 0.022085, 3.441123], [5.209988, 0.794214, 12.396301], [4.632232, 4.151925, 12.396301], [1.680764, 0.302347, 12.396301], [3.69131, -1.216331, 12.616478], [8.161455, 4.643792, 12.396301], [4.449968, 5.921731, 10.72117], [6.391649, 4.461528, 10.72117], [3.450571, 0.484611, 10.72117], [5.392252, -0.975592, 10.72117], [4.92111, 2.47307, 10.659552], [3.69131, -1.216331, 8.965753], [8.103496, 4.683174, 8.965753], [5.170605, 0.736255, 8.965753], [4.671614, 4.209884, 8.965753], [1.738723, 0.262965, 8.965753], [5.392252, -0.975592, 7.210337], [7.38071, -2.446131, 7.271954], [4.449968, 5.921731, 7.210337], [6.391649, 4.461528, 7.210337], [3.450571, 0.484611, 7.210337], [4.632232, 4.151925, 5.535205], [1.680764, 0.302347, 5.535205], [3.69131, -1.216331, 5.315029], [8.161455, 4.643792, 5.535205], [5.209988, 0.794214, 5.535205]]}, "relaxed_by_dft_angstrom": {"symbols": ["Ni", "Ni", "Ni", "Ni", "Ni", "Ni", "Ni", "Ni", "Ni", "Ni", "Ni", "Ni", "Ni", "Ni", "Ni", "Ni", "Ni", "Ni", "Ni", "Ni", "Ni", "Ni", "Ni", "Ni", "Ni", "Ni", "Ni", "Ni", "Ni", "Ni", "Ni", "Ni", "Ni", "Ni", "Ni", "Ni", "Ni", "Ni", "Ni", "Ni", "Ni", "Ni", "Ni", "Ni", "Ni", "Ni", "Ni", "Ni", "Ni", "Ni", "Ni", "Ni", "Ni", "Ni", "Ni", "Ni", "Ni", "Ni", "Ni", "Ni", "Ni", "Ni", "Ni", "Ni", "Ni", "Ni", "Ni", "Ni", "Ni", "Ni", "Ni", "Ni", "Ni", "Ni", "Ni", "Ni", "Ni", "Ni", "Ni", "Ni", "Ni", "Ni", "Ni", "Ni", "Ni", "Ni", "Ni", "Ni", "Ni", "Ni", "Ni", "Ni", "Ni", "Ni", "Ni", "Ni", "Ni", "Ni", "Ni", "Ni"], "cell": [[7.378801, -2.4596, 0.0], [2.4596, 7.378801, 0.0], [0.0, 0.0, 17.910358]], "positions": [[7.438631, 2.476388, 14.48722], [2.403589, 2.469751, 14.48722], [2.464828, 4.874749, 14.48722], [4.92111, 2.47307, 14.270593], [7.377391, 0.07139, 14.48722], [8.626785, 3.713868, 16.164908], [3.702307, 3.686595, 16.164908], [6.139912, 1.259544, 16.164908], [1.215434, 1.232271, 16.164908], [8.61051, 1.24327, 16.226609], [7.38071, -2.446131, 0.010574], [7.368129, 0.004478, 0.010574], [7.371718, 2.485651, 0.010574], [2.470501, 2.460488, 0.010574], [2.474091, 4.941661, 0.010574], [1.215434, 1.232271, 1.766598], [8.61051, 1.24327, 1.704898], [8.626785, 3.713868, 1.766598], [3.702307, 3.686595, 1.766598], [6.139912, 1.259544, 1.766598], [2.403589, 2.469751, 3.444287], [2.464828, 4.874749, 3.444287], [7.38071, -2.446131, 3.660914], [7.377391, 0.07139, 3.444287], [7.438631, 2.476388, 3.444287], [2.744877, 5.714895, 12.399466], [7.097343, -0.768756, 12.399466], [6.598485, 2.756437, 12.399466], [8.61051, 1.24327, 12.616093], [3.243735, 2.189702, 12.399466], [6.907353, 1.003731, 10.721777], [1.471248, 1.999712, 10.721777], [8.370971, 2.946427, 10.721777], [2.934866, 3.942408, 10.721777], [7.38071, -2.446131, 10.660077], [8.61051, 1.24327, 8.965753], [3.184647, 2.222439, 8.965753], [2.71214, 5.655807, 8.965753], [7.13008, -0.709668, 8.965753], [6.657572, 2.7237, 8.965753], [2.934866, 3.942408, 7.209729], [4.92111, 2.47307, 7.27143], [6.907353, 1.003731, 7.209729], [1.471248, 1.999712, 7.209729], [8.370971, 2.946427, 7.209729], [7.097343, -0.768756, 5.532041], [6.598485, 2.756437, 5.532041], [8.61051, 1.24327, 5.315414], [3.243735, 2.189702, 5.532041], [2.744877, 5.714895, 5.532041], [2.51943, 0.016788, 14.48722], [7.322789, 4.929351, 14.48722], [4.924429, -0.044452, 14.48722], [7.38071, -2.446131, 14.270593], [4.917791, 4.990591, 14.48722], [3.707585, 1.254267, 16.164908], [6.161908, -1.232606, 16.164908], [3.680312, 6.178745, 16.164908], [6.134635, 3.691872, 16.164908], [3.69131, -1.216331, 16.226609], [4.92111, 2.47307, 0.010574], [4.908528, 4.923678, 0.010574], [2.452518, 0.026051, 0.010574], [7.389702, 4.920088, 0.010574], [4.933691, 0.022461, 0.010574], [6.134635, 3.691872, 1.766598], [3.69131, -1.216331, 1.704898], [3.707585, 1.254267, 1.766598], [6.161908, -1.232606, 1.766598], [3.680312, 6.178745, 1.766598], [7.322789, 4.929351, 3.444287], [4.924429, -0.044452, 3.444287], [4.92111, 2.47307, 3.660914], [4.917791, 4.990591, 3.444287], [2.51943, 0.016788, 3.444287], [5.204477, 0.795695, 12.399466], [4.637742, 4.150444, 12.399466], [1.679284, 0.296837, 12.399466], [3.69131, -1.216331, 12.616093], [8.162935, 4.649302, 12.399466], [4.447753, 5.922931, 10.721777], [6.390448, 4.459313, 10.721777], [3.451771, 0.486826, 10.721777], [5.394467, -0.976792, 10.721777], [4.92111, 2.47307, 10.660077], [3.69131, -1.216331, 8.965753], [8.103848, 4.68204, 8.965753], [5.17174, 0.736607, 8.965753], [4.670479, 4.209532, 8.965753], [1.738372, 0.264099, 8.965753], [5.394467, -0.976792, 7.209729], [7.38071, -2.446131, 7.27143], [4.447753, 5.922931, 7.209729], [6.390448, 4.459313, 7.209729], [3.451771, 0.486826, 7.209729], [4.637742, 4.150444, 5.532041], [1.679284, 0.296837, 5.532041], [3.69131, -1.216331, 5.315414], [8.162935, 4.649302, 5.532041], [5.204477, 0.795695, 5.532041]]}}, {"cell": "Σ5(100) twist boundary with one Pd", "site": "in place of one Ni, 0.0 Å from site 2, 12 neighbours at 2.57–2.61 Å and the next at 3.43, +0.2 µB", "energy_from_the_grain_eV": -0.537, "dft_version": "0.2.0", "k_mesh": [4, 4, 2], "energy_eV": -585659.8246508499, "stress_GPa": [[1.0519, -0.0, -0.0], [-0.0, 1.0519, 0.0], [-0.0, 0.0, -0.5049]], "total_site_moment_bohr_magnetons": 81.2, "start_made_by": "relaxation in the learned potential PET-OMat", "start_angstrom": {"symbols": ["Ni", "Ni", "Ni", "Pd", "Ni", "Ni", "Ni", "Ni", "Ni", "Ni", "Ni", "Ni", "Ni", "Ni", "Ni", "Ni", "Ni", "Ni", "Ni", "Ni", "Ni", "Ni", "Ni", "Ni", "Ni", "Ni", "Ni", "Ni", "Ni", "Ni", "Ni", "Ni", "Ni", "Ni", "Ni", "Ni", "Ni", "Ni", "Ni", "Ni", "Ni", "Ni", "Ni", "Ni", "Ni", "Ni", "Ni", "Ni", "Ni", "Ni", "Ni", "Ni", "Ni", "Ni", "Ni", "Ni", "Ni", "Ni", "Ni", "Ni", "Ni", "Ni", "Ni", "Ni", "Ni", "Ni", "Ni", "Ni", "Ni", "Ni", "Ni", "Ni", "Ni", "Ni", "Ni", "Ni", "Ni", "Ni", "Ni", "Ni", "Ni", "Ni", "Ni", "Ni", "Ni", "Ni", "Ni", "Ni", "Ni", "Ni", "Ni", "Ni", "Ni", "Ni", "Ni", "Ni", "Ni", "Ni", "Ni", "Ni"], "cell": [[7.378801, -2.4596, 0.0], [2.4596, 7.378801, 0.0], [0.0, 0.0, 17.910358]], "positions": [[7.492213, 2.477979, 14.484351], [2.351441, 2.475098, 14.484351], [2.487469, 4.876199, 14.494269], [4.921827, 2.476538, 14.261963], [7.356183, 0.076878, 14.494269], [8.636445, 3.714796, 16.180348], [3.690925, 3.708159, 16.201092], [6.152728, 1.244918, 16.201092], [1.207208, 1.238281, 16.180348], [8.611227, 1.246738, 16.242788], [7.381427, -2.442662, 0.028191], [7.36948, 0.004088, 0.029517], [7.375756, 2.488502, 0.029163], [2.467897, 2.464575, 0.029163], [2.474175, 4.948988, 0.029517], [1.215765, 1.235259, 1.781862], [8.611227, 1.246738, 1.718642], [8.627888, 3.717818, 1.781862], [3.703013, 3.689581, 1.779443], [6.140641, 1.263495, 1.779443], [2.404638, 2.472088, 3.453585], [2.464942, 4.876275, 3.454224], [7.381427, -2.442662, 3.671086], [7.37871, 0.076801, 3.454224], [7.439015, 2.480988, 3.453585], [2.737397, 5.719581, 12.399032], [7.106257, -0.766505, 12.399032], [6.63449, 2.754543, 12.370688], [8.611227, 1.246738, 12.608936], [3.209164, 2.198533, 12.370688], [6.912113, 1.00327, 10.712561], [1.466222, 1.998009, 10.71005], [8.377431, 2.955068, 10.71005], [2.931539, 3.949807, 10.712561], [7.381427, -2.442662, 10.654949], [8.611227, 1.246738, 8.96146], [3.186519, 2.225768, 8.965504], [2.713648, 5.660582, 8.958759], [7.130006, -0.707505, 8.958759], [6.657134, 2.727309, 8.965504], [2.936619, 3.945628, 7.211237], [4.921827, 2.476538, 7.273747], [6.907033, 1.007448, 7.211237], [1.472175, 2.005173, 7.209651], [8.371479, 2.947903, 7.209651], [7.0964, -0.765177, 5.536665], [6.598246, 2.759377, 5.537112], [8.611227, 1.246738, 5.321119], [3.245408, 2.193699, 5.537112], [2.747254, 5.718253, 5.536665], [2.522166, 0.042181, 14.494269], [7.321488, 4.910896, 14.494269], [4.923268, -0.093848, 14.484351], [7.381427, -2.442662, 14.276715], [4.920387, 5.046924, 14.484351], [3.690207, 1.245637, 16.201092], [6.160084, -1.238081, 16.180348], [3.68357, 6.191157, 16.180348], [6.153447, 3.70744, 16.201092], [3.692027, -1.212862, 16.242788], [4.921827, 2.476538, 0.024743], [4.909863, 4.930468, 0.029163], [2.449376, 0.028886, 0.029517], [7.394278, 4.92419, 0.029517], [4.93379, 0.022609, 0.029163], [6.13487, 3.695352, 1.779443], [3.692027, -1.212862, 1.718642], [3.708785, 1.257724, 1.779443], [6.163105, -1.229523, 1.781862], [3.680548, 6.1826, 1.781862], [7.321564, 4.933423, 3.454224], [4.926278, -0.04065, 3.453585], [4.921827, 2.476538, 3.669725], [4.917377, 4.993727, 3.453585], [2.52209, 0.019654, 3.454224], [5.199832, 0.763876, 12.370688], [4.643822, 4.189201, 12.370688], [1.678783, 0.292109, 12.399032], [3.692027, -1.212862, 12.608936], [8.16487, 4.660967, 12.399032], [4.443298, 5.932143, 10.71005], [6.395095, 4.466825, 10.712561], [3.448558, 0.486252, 10.712561], [5.400356, -0.979066, 10.71005], [4.921827, 2.476538, 10.665257], [3.692027, -1.212862, 8.96146], [8.105871, 4.684719, 8.958759], [5.172598, 0.741231, 8.965504], [4.671056, 4.211845, 8.965504], [1.737783, 0.268358, 8.958759], [5.393192, -0.973114, 7.209651], [7.381427, -2.442662, 7.269022], [4.450463, 5.92619, 7.209651], [6.390917, 4.461745, 7.211237], [3.452736, 0.491332, 7.211237], [4.638988, 4.152957, 5.537112], [1.680111, 0.301966, 5.536665], [3.692027, -1.212862, 5.321119], [8.163542, 4.65111, 5.536665], [5.204666, 0.80012, 5.537112]]}, "relaxed_by_dft_angstrom": {"symbols": ["Ni", "Ni", "Ni", "Pd", "Ni", "Ni", "Ni", "Ni", "Ni", "Ni", "Ni", "Ni", "Ni", "Ni", "Ni", "Ni", "Ni", "Ni", "Ni", "Ni", "Ni", "Ni", "Ni", "Ni", "Ni", "Ni", "Ni", "Ni", "Ni", "Ni", "Ni", "Ni", "Ni", "Ni", "Ni", "Ni", "Ni", "Ni", "Ni", "Ni", "Ni", "Ni", "Ni", "Ni", "Ni", "Ni", "Ni", "Ni", "Ni", "Ni", "Ni", "Ni", "Ni", "Ni", "Ni", "Ni", "Ni", "Ni", "Ni", "Ni", "Ni", "Ni", "Ni", "Ni", "Ni", "Ni", "Ni", "Ni", "Ni", "Ni", "Ni", "Ni", "Ni", "Ni", "Ni", "Ni", "Ni", "Ni", "Ni", "Ni", "Ni", "Ni", "Ni", "Ni", "Ni", "Ni", "Ni", "Ni", "Ni", "Ni", "Ni", "Ni", "Ni", "Ni", "Ni", "Ni", "Ni", "Ni", "Ni", "Ni"], "cell": [[7.378801, -2.4596, 0.0], [2.4596, 7.378801, 0.0], [0.0, 0.0, 17.910358]], "positions": [[7.48935, 2.47977, 14.483793], [2.354303, 2.473306, 14.483793], [2.480126, 4.879782, 14.496798], [4.921827, 2.476538, 14.26198], [7.363527, 0.073295, 14.496798], [8.634767, 3.716316, 16.180333], [3.689787, 3.708339, 16.202772], [6.153867, 1.244737, 16.202772], [1.208886, 1.236761, 16.180333], [8.611227, 1.246738, 16.240864], [7.381427, -2.442662, 0.028713], [7.36983, 0.00443, 0.028671], [7.375095, 2.488536, 0.028912], [2.468559, 2.46454, 0.028912], [2.473824, 4.948646, 0.028671], [1.21591, 1.235099, 1.781709], [8.611227, 1.246738, 1.717974], [8.627744, 3.717977, 1.781709], [3.703248, 3.689791, 1.779338], [6.140406, 1.263286, 1.779338], [2.404215, 2.472015, 3.453857], [2.464934, 4.87586, 3.454354], [7.381427, -2.442662, 3.669847], [7.37872, 0.077216, 3.454354], [7.439439, 2.481061, 3.453857], [2.745084, 5.720561, 12.402256], [7.09857, -0.767484, 12.402256], [6.637438, 2.753587, 12.365278], [8.611227, 1.246738, 12.611147], [3.206215, 2.199489, 12.365278], [6.912199, 1.001968, 10.712683], [1.465775, 1.999187, 10.710713], [8.377878, 2.953889, 10.710713], [2.931455, 3.951108, 10.712683], [7.381427, -2.442662, 10.656021], [8.611227, 1.246738, 8.961424], [3.186157, 2.225852, 8.965282], [2.714212, 5.661132, 8.958828], [7.129441, -0.708056, 8.958828], [6.657497, 2.727225, 8.965282], [2.93667, 3.94606, 7.211405], [4.921827, 2.476538, 7.274921], [6.906984, 1.007016, 7.211405], [1.471936, 2.005445, 7.209248], [8.371718, 2.947632, 7.209248], [7.095873, -0.765495, 5.536168], [6.598039, 2.759514, 5.537201], [8.611227, 1.246738, 5.321385], [3.245615, 2.193562, 5.537201], [2.747781, 5.718572, 5.536168], [2.518583, 0.034838, 14.496798], [7.325071, 4.918239, 14.496798], [4.925059, -0.090985, 14.483793], [7.381427, -2.442662, 14.275044], [4.918595, 5.044062, 14.483793], [3.690026, 1.244498, 16.202772], [6.161604, -1.236402, 16.180333], [3.68205, 6.189479, 16.180333], [6.153628, 3.708578, 16.202772], [3.692027, -1.212862, 16.240864], [4.921827, 2.476538, 0.024254], [4.909829, 4.929806, 0.028912], [2.449719, 0.028535, 0.028671], [7.393935, 4.924541, 0.028671], [4.933825, 0.02327, 0.028912], [6.135079, 3.695117, 1.779338], [3.692027, -1.212862, 1.717974], [3.708574, 1.257959, 1.779338], [6.163266, -1.229379, 1.781709], [3.680388, 6.182455, 1.781709], [7.321149, 4.933431, 3.454354], [4.92635, -0.041074, 3.453857], [4.921827, 2.476538, 3.669], [4.917304, 4.99415, 3.453857], [2.522505, 0.019646, 3.454354], [5.198876, 0.760927, 12.365278], [4.644778, 4.19215, 12.365278], [1.677805, 0.299795, 12.402256], [3.692027, -1.212862, 12.611147], [8.165849, 4.653281, 12.402256], [4.444476, 5.93259, 10.710713], [6.396397, 4.46691, 10.712683], [3.447257, 0.486166, 10.712683], [5.399178, -0.979513, 10.710713], [4.921827, 2.476538, 10.66489], [3.692027, -1.212862, 8.961424], [8.106421, 4.684153, 8.958828], [5.172513, 0.740868, 8.965282], [4.67114, 4.212208, 8.965282], [1.737233, 0.268924, 8.958828], [5.39292, -0.973353, 7.209248], [7.381427, -2.442662, 7.269086], [4.450733, 5.926429, 7.209248], [6.391349, 4.461695, 7.211405], [3.452305, 0.491381, 7.211405], [4.638851, 4.15275, 5.537201], [1.679793, 0.302493, 5.536168], [3.692027, -1.212862, 5.321385], [8.16386, 4.650584, 5.536168], [5.204803, 0.800327, 5.537201]]}}, {"cell": "Σ5(100) twist boundary with one Pd", "site": "in place of one Ni, 0.0 Å from site 3, with like sites only 2.43 Å apart, 12 neighbours at 2.47–2.59 Å and the next at 3.41, +0.3 µB", "energy_from_the_grain_eV": -0.045, "dft_version": "0.2.0", "k_mesh": [4, 4, 2], "energy_eV": -585659.327738171, "stress_GPa": [[0.821, -0.0236, 0.1585], [-0.0236, 0.8831, 0.1089], [0.1585, 0.1089, -0.7268]], "total_site_moment_bohr_magnetons": 81.31, "start_made_by": "relaxation in the learned potential PET-OMat", "start_angstrom": {"symbols": ["Ni", "Ni", "Ni", "Ni", "Ni", "Ni", "Ni", "Ni", "Ni", "Ni", "Ni", "Ni", "Ni", "Ni", "Ni", "Ni", "Ni", "Ni", "Ni", "Ni", "Ni", "Ni", "Ni", "Ni", "Ni", "Ni", "Ni", "Ni", "Ni", "Ni", "Ni", "Ni", "Ni", "Ni", "Ni", "Ni", "Ni", "Ni", "Ni", "Ni", "Ni", "Ni", "Ni", "Ni", "Ni", "Ni", "Ni", "Ni", "Ni", "Ni", "Ni", "Ni", "Ni", "Ni", "Ni", "Ni", "Ni", "Ni", "Ni", "Ni", "Ni", "Ni", "Ni", "Ni", "Ni", "Ni", "Ni", "Ni", "Ni", "Ni", "Ni", "Ni", "Ni", "Ni", "Ni", "Ni", "Ni", "Ni", "Ni", "Ni", "Ni", "Ni", "Pd", "Ni", "Ni", "Ni", "Ni", "Ni", "Ni", "Ni", "Ni", "Ni", "Ni", "Ni", "Ni", "Ni", "Ni", "Ni", "Ni", "Ni"], "cell": [[7.378801, -2.4596, 0.0], [2.4596, 7.378801, 0.0], [0.0, 0.0, 17.910358]], "positions": [[7.417153, 2.453492, 14.510895], [2.371377, 2.45141, 14.509917], [2.444203, 4.862943, 14.500731], [4.911327, 2.48049, 14.299331], [7.34657, 0.060705, 14.502464], [8.608115, 3.699627, 16.178049], [3.682189, 3.676214, 16.178273], [6.119338, 1.247886, 16.183766], [1.191429, 1.220113, 16.183311], [8.590332, 1.229345, 16.241991], [7.360759, -2.458451, 0.020824], [7.348613, -0.007719, 0.021167], [7.354896, 2.474752, 0.021897], [2.453046, 2.449269, 0.020504], [2.45577, 4.928729, 0.021432], [1.199144, 1.222553, 1.770021], [8.595632, 1.230382, 1.709342], [8.611381, 3.705144, 1.772669], [3.685208, 3.67519, 1.774506], [6.121821, 1.249797, 1.769165], [2.386596, 2.454627, 3.452113], [2.448602, 4.867734, 3.442748], [7.37308, -2.446363, 3.658757], [7.359761, 0.066936, 3.442696], [7.424388, 2.463332, 3.435394], [2.752067, 5.716127, 12.418173], [7.122218, -0.750588, 12.403597], [6.63041, 2.817238, 12.417296], [8.601195, 1.263088, 12.63067], [3.257486, 2.265322, 12.449796], [6.919436, 1.038363, 10.723045], [1.45829, 2.038084, 10.730678], [8.389476, 2.970027, 10.723608], [2.942584, 3.951368, 10.724409], [7.414206, -2.440205, 10.659004], [8.623334, 1.264855, 8.960004], [3.198916, 2.263014, 8.939968], [2.724008, 5.664306, 8.954579], [7.156313, -0.693767, 8.954337], [6.681642, 2.749264, 8.957494], [2.947805, 3.961175, 7.195752], [4.942447, 2.489805, 7.259904], [6.930408, 1.022618, 7.195643], [1.488149, 2.017818, 7.200513], [8.388589, 2.961962, 7.196543], [7.117061, -0.758264, 5.530994], [6.613468, 2.773327, 5.520671], [8.618956, 1.25325, 5.308756], [3.261272, 2.206658, 5.529163], [2.764945, 5.727906, 5.516132], [2.500236, -0.001118, 14.521178], [7.307984, 4.902942, 14.492317], [4.895642, -0.055279, 14.512989], [7.363576, -2.454871, 14.294518], [4.896505, 4.982038, 14.507974], [3.687694, 1.244809, 16.181159], [6.140603, -1.24707, 16.177739], [3.659249, 6.164944, 16.182943], [6.117787, 3.680249, 16.182046], [3.675204, -1.234851, 16.242822], [4.902037, 2.462544, 0.021184], [4.889988, 4.911013, 0.021465], [2.435681, 0.01474, 0.019407], [7.373638, 4.907857, 0.021588], [4.915161, 0.010438, 0.020185], [6.117768, 3.68251, 1.770973], [3.676412, -1.228065, 1.708852], [3.691109, 1.244858, 1.772321], [6.14493, -1.242515, 1.773848], [3.663641, 6.16893, 1.768431], [7.306109, 4.915975, 3.448958], [4.90773, -0.051714, 3.44529], [4.912383, 2.470525, 3.659488], [4.900634, 4.985379, 3.442972], [2.504357, 0.002837, 3.437491], [5.291323, 0.844789, 12.47177], [4.661589, 4.177625, 12.405182], [1.651361, 0.315984, 12.45639], [3.710748, -1.239751, 12.664172], [8.196123, 4.679481, 12.406075], [4.427816, 5.895951, 10.717564], [6.420324, 4.496997, 10.719077], [3.477987, 0.494856, 10.751965], [5.4706, -0.979662, 10.715584], [4.968562, 2.528999, 10.668287], [3.718708, -1.225925, 8.932082], [8.133243, 4.694625, 8.955497], [5.221574, 0.761734, 8.934508], [4.687731, 4.223987, 8.953517], [1.734702, 0.2721, 8.932088], [5.415811, -0.962948, 7.197703], [7.396429, -2.436168, 7.255676], [4.464184, 5.934414, 7.196573], [6.41194, 4.47064, 7.19716], [3.471946, 0.502232, 7.202747], [4.6559, 4.161033, 5.531263], [1.697006, 0.316497, 5.52548], [3.699245, -1.206358, 5.311266], [8.178117, 4.665537, 5.524643], [5.224268, 0.807157, 5.520674]]}, "relaxed_by_dft_angstrom": {"symbols": ["Ni", "Ni", "Ni", "Ni", "Ni", "Ni", "Ni", "Ni", "Ni", "Ni", "Ni", "Ni", "Ni", "Ni", "Ni", "Ni", "Ni", "Ni", "Ni", "Ni", "Ni", "Ni", "Ni", "Ni", "Ni", "Ni", "Ni", "Ni", "Ni", "Ni", "Ni", "Ni", "Ni", "Ni", "Ni", "Ni", "Ni", "Ni", "Ni", "Ni", "Ni", "Ni", "Ni", "Ni", "Ni", "Ni", "Ni", "Ni", "Ni", "Ni", "Ni", "Ni", "Ni", "Ni", "Ni", "Ni", "Ni", "Ni", "Ni", "Ni", "Ni", "Ni", "Ni", "Ni", "Ni", "Ni", "Ni", "Ni", "Ni", "Ni", "Ni", "Ni", "Ni", "Ni", "Ni", "Ni", "Ni", "Ni", "Ni", "Ni", "Ni", "Ni", "Pd", "Ni", "Ni", "Ni", "Ni", "Ni", "Ni", "Ni", "Ni", "Ni", "Ni", "Ni", "Ni", "Ni", "Ni", "Ni", "Ni", "Ni"], "cell": [[7.378801, -2.4596, 0.0], [2.4596, 7.378801, 0.0], [0.0, 0.0, 17.910358]], "positions": [[7.412824, 2.45154, 14.511065], [2.368555, 2.446809, 14.508076], [2.441812, 4.860808, 14.498541], [4.90846, 2.478925, 14.301981], [7.340392, 0.062721, 14.499891], [8.605858, 3.697512, 16.177457], [3.679071, 3.674919, 16.17822], [6.116908, 1.246977, 16.185249], [1.187762, 1.219128, 16.181283], [8.587929, 1.22625, 16.241287], [7.357541, -2.460722, 0.020228], [7.346373, -0.009811, 0.020987], [7.352667, 2.473913, 0.02182], [2.450116, 2.448162, 0.020562], [2.453453, 4.926749, 0.02101], [1.196161, 1.220467, 1.770438], [8.593374, 1.227665, 1.709461], [8.60838, 3.702909, 1.772381], [3.682621, 3.673626, 1.775164], [6.119548, 1.248269, 1.768284], [2.383407, 2.450994, 3.453849], [2.445349, 4.865565, 3.443643], [7.371136, -2.448385, 3.657353], [7.356173, 0.065011, 3.442483], [7.42193, 2.460099, 3.434942], [2.754873, 5.719968, 12.418041], [7.126941, -0.75122, 12.400354], [6.633708, 2.821184, 12.415578], [8.604977, 1.265528, 12.628885], [3.262002, 2.273249, 12.452907], [6.921625, 1.038816, 10.723605], [1.457783, 2.042501, 10.729172], [8.391106, 2.972104, 10.72316], [2.944981, 3.952815, 10.722622], [7.417014, -2.437814, 10.658366], [8.627249, 1.266269, 8.959654], [3.20132, 2.265026, 8.938459], [2.725817, 5.66702, 8.955056], [7.158478, -0.691889, 8.954296], [6.683694, 2.748302, 8.957281], [2.951294, 3.962205, 7.197024], [4.945921, 2.491028, 7.260061], [6.93188, 1.023103, 7.196032], [1.490494, 2.019938, 7.20022], [8.390964, 2.963399, 7.196645], [7.120371, -0.756898, 5.532682], [6.616938, 2.77565, 5.521257], [8.621933, 1.254593, 5.309739], [3.265134, 2.209432, 5.528604], [2.769549, 5.73049, 5.514437], [2.497681, -0.004816, 14.524236], [7.304813, 4.900691, 14.491354], [4.889323, -0.055943, 14.515428], [7.361686, -2.455064, 14.293154], [4.894685, 4.978925, 14.509335], [3.683708, 1.243182, 16.183691], [6.138399, -1.248324, 16.176029], [3.656242, 6.163705, 16.183151], [6.115104, 3.678854, 16.181947], [3.672848, -1.237725, 16.244835], [4.899264, 2.460926, 0.021484], [4.887189, 4.908892, 0.021915], [2.432425, 0.013988, 0.019399], [7.372066, 4.906481, 0.021467], [4.91325, 0.008562, 0.020365], [6.115274, 3.680522, 1.771325], [3.674042, -1.231109, 1.708078], [3.688385, 1.243206, 1.771717], [6.142504, -1.244133, 1.774281], [3.660503, 6.167591, 1.767362], [7.302499, 4.912655, 3.451029], [4.904193, -0.05311, 3.444944], [4.91132, 2.469217, 3.658841], [4.896637, 4.983417, 3.44253], [2.501748, -0.001187, 3.435932], [5.302725, 0.845747, 12.48014], [4.664535, 4.18131, 12.40236], [1.65466, 0.318783, 12.460593], [3.712039, -1.239469, 12.666609], [8.195864, 4.683016, 12.404198], [4.428209, 5.894874, 10.717624], [6.42164, 4.497815, 10.717153], [3.480888, 0.496879, 10.755642], [5.474957, -0.980591, 10.713893], [4.975479, 2.531966, 10.668547], [3.720887, -1.224285, 8.930299], [8.13444, 4.695431, 8.955395], [5.224128, 0.762926, 8.932625], [4.68946, 4.226125, 8.953915], [1.737048, 0.273866, 8.931798], [5.417325, -0.961451, 7.197933], [7.401197, -2.434205, 7.257373], [4.466325, 5.936323, 7.195419], [6.413429, 4.473019, 7.199209], [3.473634, 0.50449, 7.2015], [4.659973, 4.162454, 5.532781], [1.700277, 0.320863, 5.524536], [3.701288, -1.205026, 5.310988], [8.180885, 4.668351, 5.525107], [5.227781, 0.808305, 5.518516]]}}, {"cell": "Σ5(100) twist boundary with one Pd", "site": "in place of one Ni, 0.0 Å from site 4, 12 neighbours at 2.50–2.53 Å and the next at 3.40, +0.3 µB", "energy_from_the_grain_eV": 0.042, "dft_version": "0.2.0", "k_mesh": [4, 4, 2], "energy_eV": -585659.2382861562, "stress_GPa": [[0.8792, -0.0, -0.0], [-0.0, 0.8792, 0.0], [-0.0, 0.0, -0.8357]], "total_site_moment_bohr_magnetons": 81.28, "start_made_by": "relaxation in the learned potential PET-OMat", "start_angstrom": {"symbols": ["Ni", "Ni", "Ni", "Ni", "Ni", "Ni", "Ni", "Ni", "Ni", "Ni", "Ni", "Ni", "Ni", "Ni", "Ni", "Ni", "Ni", "Ni", "Ni", "Ni", "Ni", "Ni", "Ni", "Ni", "Ni", "Ni", "Ni", "Ni", "Ni", "Ni", "Ni", "Ni", "Ni", "Ni", "Pd", "Ni", "Ni", "Ni", "Ni", "Ni", "Ni", "Ni", "Ni", "Ni", "Ni", "Ni", "Ni", "Ni", "Ni", "Ni", "Ni", "Ni", "Ni", "Ni", "Ni", "Ni", "Ni", "Ni", "Ni", "Ni", "Ni", "Ni", "Ni", "Ni", "Ni", "Ni", "Ni", "Ni", "Ni", "Ni", "Ni", "Ni", "Ni", "Ni", "Ni", "Ni", "Ni", "Ni", "Ni", "Ni", "Ni", "Ni", "Ni", "Ni", "Ni", "Ni", "Ni", "Ni", "Ni", "Ni", "Ni", "Ni", "Ni", "Ni", "Ni", "Ni", "Ni", "Ni", "Ni", "Ni"], "cell": [[7.378801, -2.4596, 0.0], [2.4596, 7.378801, 0.0], [0.0, 0.0, 17.910358]], "positions": [[7.435405, 2.494548, 14.496641], [2.408249, 2.458529, 14.496641], [2.450584, 4.870333, 14.525936], [4.921827, 2.476538, 14.281963], [7.393069, 0.082743, 14.525936], [8.623374, 3.719991, 16.184706], [3.701719, 3.68447, 16.179286], [6.141935, 1.268607, 16.179286], [1.220278, 1.233085, 16.184706], [8.611227, 1.246738, 16.246431], [7.381427, -2.442662, 0.023319], [7.368705, 0.008019, 0.02253], [7.371632, 2.490018, 0.021699], [2.472021, 2.463058, 0.021699], [2.47495, 4.945057, 0.02253], [1.215073, 1.235912, 1.772658], [8.611227, 1.246738, 1.709453], [8.62858, 3.717164, 1.772658], [3.703285, 3.690224, 1.771465], [6.140369, 1.262852, 1.771465], [2.402581, 2.474404, 3.4419], [2.467288, 4.877799, 3.445137], [7.381427, -2.442662, 3.66095], [7.376365, 0.075277, 3.445137], [7.441073, 2.478672, 3.4419], [2.80103, 5.686356, 12.460143], [7.042624, -0.73328, 12.460143], [6.591386, 2.712356, 12.40058], [8.611227, 1.246738, 12.637974], [3.252268, 2.24072, 12.40058], [6.883837, 0.983519, 10.72087], [1.487412, 2.057014, 10.735273], [8.356241, 2.896063, 10.735273], [2.959815, 3.969557, 10.72087], [7.381427, -2.442662, 10.671751], [8.611227, 1.246738, 8.956609], [3.18661, 2.24002, 8.957289], [2.72387, 5.627085, 8.925673], [7.119783, -0.674008, 8.925673], [6.657043, 2.713056, 8.957289], [2.938406, 3.940434, 7.193051], [4.921827, 2.476538, 7.261173], [6.905247, 1.012643, 7.193051], [1.4738, 2.009025, 7.19492], [8.369854, 2.944051, 7.19492], [7.0982, -0.767408, 5.527519], [6.597168, 2.764381, 5.520689], [8.611227, 1.246738, 5.307907], [3.246487, 2.188695, 5.520689], [2.745454, 5.720485, 5.527519], [2.528032, 0.005295, 14.525936], [7.315622, 4.947781, 14.525936], [4.939837, -0.03704, 14.496641], [7.381427, -2.442662, 14.295411], [4.903817, 4.990116, 14.496641], [3.713896, 1.256431, 16.179286], [6.165279, -1.22501, 16.184706], [3.678375, 6.178087, 16.184706], [6.129758, 3.696646, 16.179286], [3.692027, -1.212862, 16.246431], [4.921827, 2.476538, 0.021095], [4.908347, 4.926344, 0.021699], [2.453307, 0.029661, 0.02253], [7.390347, 4.923415, 0.02253], [4.935306, 0.026733, 0.021699], [6.135513, 3.69508, 1.771465], [3.692027, -1.212862, 1.709453], [3.708142, 1.257997, 1.771465], [6.162452, -1.230216, 1.772658], [3.681202, 6.183292, 1.772658], [7.323088, 4.931077, 3.445137], [4.923962, -0.042708, 3.4419], [4.921827, 2.476538, 3.656741], [4.919693, 4.995785, 3.4419], [2.520566, 0.022, 3.445137], [5.157645, 0.80698, 12.40058], [4.686009, 4.146097, 12.40058], [1.712008, 0.355742, 12.460143], [3.692027, -1.212862, 12.637974], [8.131645, 4.597334, 12.460143], [4.502304, 5.910953, 10.735273], [6.414846, 4.438549, 10.72087], [3.428807, 0.514528, 10.72087], [5.341351, -0.957876, 10.735273], [4.921827, 2.476538, 10.649075], [3.692027, -1.212862, 8.956609], [8.072374, 4.674496, 8.925673], [5.158345, 0.741322, 8.957289], [4.685309, 4.211754, 8.957289], [1.77128, 0.278581, 8.925673], [5.38934, -0.971489, 7.19492], [7.381427, -2.442662, 7.26765], [4.454315, 5.924565, 7.19492], [6.385722, 4.459958, 7.193051], [3.457931, 0.493119, 7.193051], [4.633984, 4.151878, 5.520689], [1.67788, 0.300166, 5.527519], [3.692027, -1.212862, 5.307907], [8.165773, 4.65291, 5.527519], [5.20967, 0.801198, 5.520689]]}, "relaxed_by_dft_angstrom": {"symbols": ["Ni", "Ni", "Ni", "Ni", "Ni", "Ni", "Ni", "Ni", "Ni", "Ni", "Ni", "Ni", "Ni", "Ni", "Ni", "Ni", "Ni", "Ni", "Ni", "Ni", "Ni", "Ni", "Ni", "Ni", "Ni", "Ni", "Ni", "Ni", "Ni", "Ni", "Ni", "Ni", "Ni", "Ni", "Pd", "Ni", "Ni", "Ni", "Ni", "Ni", "Ni", "Ni", "Ni", "Ni", "Ni", "Ni", "Ni", "Ni", "Ni", "Ni", "Ni", "Ni", "Ni", "Ni", "Ni", "Ni", "Ni", "Ni", "Ni", "Ni", "Ni", "Ni", "Ni", "Ni", "Ni", "Ni", "Ni", "Ni", "Ni", "Ni", "Ni", "Ni", "Ni", "Ni", "Ni", "Ni", "Ni", "Ni", "Ni", "Ni", "Ni", "Ni", "Ni", "Ni", "Ni", "Ni", "Ni", "Ni", "Ni", "Ni", "Ni", "Ni", "Ni", "Ni", "Ni", "Ni", "Ni", "Ni", "Ni", "Ni"], "cell": [[7.378801, -2.4596, 0.0], [2.4596, 7.378801, 0.0], [0.0, 0.0, 17.910358]], "positions": [[7.437115, 2.494241, 14.495874], [2.406539, 2.458836, 14.495874], [2.45031, 4.871713, 14.526319], [4.921827, 2.476538, 14.280442], [7.393344, 0.081364, 14.526319], [8.622986, 3.719055, 16.186211], [3.702399, 3.684498, 16.177865], [6.141255, 1.268578, 16.177865], [1.220667, 1.234022, 16.186211], [8.611227, 1.246738, 16.246928], [7.381427, -2.442662, 0.022921], [7.368127, 0.008144, 0.022782], [7.371255, 2.48952, 0.021395], [2.472399, 2.463556, 0.021395], [2.475527, 4.944932, 0.022782], [1.215237, 1.235888, 1.772355], [8.611227, 1.246738, 1.709114], [8.628417, 3.717188, 1.772355], [3.703504, 3.689893, 1.771409], [6.140149, 1.263184, 1.771409], [2.402468, 2.47379, 3.442465], [2.467019, 4.876846, 3.444734], [7.381427, -2.442662, 3.659571], [7.376635, 0.07623, 3.444734], [7.441186, 2.479286, 3.442465], [2.800863, 5.688427, 12.463724], [7.042791, -0.735351, 12.463724], [6.59183, 2.716964, 12.40029], [8.611227, 1.246738, 12.63636], [3.251824, 2.236113, 12.40029], [6.885435, 0.983557, 10.720305], [1.490367, 2.05962, 10.735981], [8.353286, 2.893457, 10.735981], [2.958218, 3.96952, 10.720305], [7.381427, -2.442662, 10.669748], [8.611227, 1.246738, 8.957139], [3.187051, 2.238151, 8.958442], [2.723514, 5.625338, 8.922711], [7.12014, -0.672261, 8.922711], [6.656603, 2.714926, 8.958442], [2.937839, 3.940465, 7.193787], [4.921827, 2.476538, 7.263041], [6.905815, 1.012612, 7.193787], [1.47369, 2.008631, 7.194472], [8.369964, 2.944446, 7.194472], [7.097717, -0.767579, 5.526271], [6.596791, 2.764916, 5.521094], [8.611227, 1.246738, 5.309073], [3.246863, 2.18816, 5.521094], [2.745936, 5.720656, 5.526271], [2.526653, 0.005021, 14.526319], [7.317001, 4.948055, 14.526319], [4.939529, -0.038749, 14.495874], [7.381427, -2.442662, 14.298803], [4.904124, 4.991826, 14.495874], [3.713867, 1.25711, 16.177865], [6.164343, -1.224621, 16.186211], [3.67931, 6.177698, 16.186211], [6.129787, 3.695966, 16.177865], [3.692027, -1.212862, 16.246928], [4.921827, 2.476538, 0.020121], [4.908845, 4.925966, 0.021395], [2.453433, 0.030238, 0.022782], [7.390221, 4.922838, 0.022782], [4.934809, 0.02711, 0.021395], [6.135181, 3.694861, 1.771409], [3.692027, -1.212862, 1.709114], [3.708473, 1.258216, 1.771409], [6.162477, -1.230052, 1.772355], [3.681177, 6.183128, 1.772355], [7.322135, 4.931346, 3.444734], [4.924575, -0.042821, 3.442465], [4.921827, 2.476538, 3.656094], [4.919079, 4.995897, 3.442465], [2.521519, 0.02173, 3.444734], [5.162252, 0.806535, 12.40029], [4.681402, 4.146541, 12.40029], [1.709938, 0.355574, 12.463724], [3.692027, -1.212862, 12.63636], [8.133716, 4.597502, 12.463724], [4.504908, 5.907998, 10.735981], [6.414808, 4.440147, 10.720305], [3.428845, 0.51293, 10.720305], [5.338745, -0.954921, 10.735981], [4.921827, 2.476538, 10.650135], [3.692027, -1.212862, 8.957139], [8.070626, 4.674851, 8.922711], [5.160214, 0.741763, 8.958442], [4.683439, 4.211314, 8.958442], [1.773027, 0.278225, 8.922711], [5.389735, -0.971599, 7.194472], [7.381427, -2.442662, 7.265695], [4.453919, 5.924675, 7.194472], [6.385753, 4.460527, 7.193787], [3.4579, 0.49255, 7.193787], [4.633449, 4.151502, 5.521094], [1.677709, 0.300648, 5.526271], [3.692027, -1.212862, 5.309073], [8.165944, 4.652429, 5.526271], [5.210205, 0.801575, 5.521094]]}}], "run_times": ["r²SCAN equation of state in the DFT code (1 atoms): 30 s on 16 vCPUs (AMD EPYC).", "vibrations with the learned potential PET-OMat (108 atoms): 71 s on 16 vCPUs (AMD EPYC).", "search for sites, and vibrations, with the learned potential PET-OMat, 4 runs (88 to 108 atoms): 121 to 205 s each on 16 vCPUs (AMD EPYC, Intel Xeon).", "r²SCAN relaxation, 5 runs (100 to 108 atoms): 260 to 815 s each on 16 vCPUs (AMD EPYC, Intel Xeon).", "search for the boundary's structure with the learned potential PET-OMat, 3 runs (88 to 100 atoms): 43 to 80 s each on 16 vCPUs (AMD EPYC, Intel Xeon).", "r²SCAN relaxation, 9 runs (88 to 100 atoms): 182 to 1,104 s each on 60 vCPUs (AMD EPYC)."]}